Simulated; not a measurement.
{"material": "Ni₄B₃ on AlAs(110)", "family": "metallic compounds on III–V and II–VI semiconductors", "design": {"semiconductor": "AlAs", "face": "(110)", "contact": "Ni4B3"}, "name": "Ni₄B₃ on AlAs(110)", "semiconductor": "AlAs", "semiconductor_face": "(110)", "contact": "Ni4B3", "contact_structure": "relaxed from COD 1510942", "contact_space_group": "C2/c", "spin": "none, so any magnetic order is left out", "terminating_element": null, "segregated_element": null, "method": "Periodic cells of alternating semiconductor and contact, each with two interfaces and its own orientation of the contact, which takes the strain. The learned potential PET-MAD chose each cell's endings and arrangement. Our DFT code then relaxed all but the semiconductor's middle in r²SCAN (PAW, 480 eV). A barrier joins r²SCAN's Fermi level to the bulk's HSE06 band edges through the electrostatic potential in that middle, with spin–orbit coupling in the valence edge. It and the interface energy are means of the cell's two interfaces. The interface energy is against the bulk semiconductor and the strained contact, whose strain energy is the learned potential's, at the chemical potentials given, which are in the middle of any range that is left free, and against the pure element for any added atoms. That with no reservoir has each cell at the potentials that favour it least, of those that the two crystals allow. A relaxation has settled once its forces are under 0.12 eV/Å and the next step promises under 0.03 eV, or once they are under 0.35 eV/Å and two steps have gained under 0.03 eV.", "check_against_measurements": {"summary": "This method failed its comparison with measurements on such contacts. Against 47 published barriers of cleanly laid contacts on III–V crystals, nearly all pure metals and two on an antimony-covered face, it was 0.30 eV off (root mean square), and 0.19 eV too low on average. The difference between two contacts on one crystal was 0.22 eV off, which is worse than the 0.17 eV of predicting none, though the difference between two semiconductors under one metal did beat that. These compounds, the ordered alloys and interface energies are unchecked. So these values are this method's, and aren't known to be a real contact's.", "properties": {}}, "notes": ["arsenic's chemical potential is against its layers as r²SCAN relaxed them, which lie much further apart than in grey arsenic", "every interface is clean and at 0 K; the search lets the outer 3 to 4 Å of each crystal mix, which for a reactive metal can take up most or all of the contact, as that may be only 11 Å thick", "the search is short and can miss the lowest arrangement, and the barriers have no image lowering or band bending", "the k-mesh is shifted to leave out the zone's centre, so states at a band's very edge aren't sampled; a negative barrier means that the Fermi level lies in the band, and its size is rough", "VASP supplied the band edges' small steps from the k-mesh to the true extrema, and the spin–orbit shift"], "electron_barrier_eV": 0.81, "hole_barrier_eV": 1.18, "hse06_band_gap_eV": 1.99, "interface_energy_J_per_m2": 1.21, "interface_energy_with_no_reservoir_J_per_m2": 1.5, "values_are": "means over the cells", "cells_without_a_result": 0, "barrier_standard_error_eV": 0.07, "barrier_standard_error_is": "from the 0.14 eV by which such a contact's cells usually scatter", "chemical_potentials_against_the_elements_eV": {"Al": -0.63, "As": -0.63, "Ni": -0.24, "B": -0.33}, "cells": [{"contact_face": "(001)", "contact_strains_percent": [4.0, -4.5], "area_angstrom2": 91.1, "formula": "Al52As52B73Ni109", "electron_barrier_eV": 0.89, "hole_barrier_eV": 1.11, "interface_energy_J_per_m2": 1.07, "rough_electron_barriers_at_the_semiconductors_upper_and_lower_faces_from_the_field_in_its_middle_eV": [1.0, 0.77], "k_mesh": [4, 2, 1], "largest_force_eV_per_angstrom": 0.041, "relaxation_settled": true, "thickest_mixed_layer_angstrom": 0.9, "contact_atoms": 182, "contact_atoms_over_3.6_angstrom_from_the_semiconductors": 124, "structure_from_the_learned_potential": {"lattice_angstrom": [[8.028, 0.0, 0.0], [0.0, 11.353, 0.0], [0.674, 0.394, 42.495]], "species": ["B", "B", "B", "B", "B", "B", "Ni", "Ni", "Ni", "Ni", "Ni", "Ni", "Ni", "Ni", "Ni", "Ni", "Ni", "Ni", "B", "B", "B", "B", "B", "B", "Ni", "B", "B", "Ni", "Ni", "Ni", "B", "Ni", "Ni", "B", "Ni", "Ni", "Ni", "Ni", "Ni", "Ni", "Al", "Al", "Al", "As", "Al", "As", "As", "Ni", "As", "As", "As", "As", "Al", "As", "Al", "Al", "Al", "Al", "Al", "Al", "Al", "As", "As", "As", "As", "Al", "As", "Al", "As", "Al", "As", "Al", "As", "Al", "As", "Al", "As", "Al", "As", "Al", "As", "Al", "As", "Al", "As", "Al", "As", "Al", "As", "Al", "As", "Al", "As", "Al", "As", "Al", "As", "Al", "As", "Al", "As", "Al", "As", "Al", "As", "Al", "As", "Al", "As", "Al", "As", "Al", "As", "Al", "As", "Al", "As", "Al", "As", "Al", "As", "As", "As", "As", "As", "Al", "Al", "Al", "Al", "Al", "Al", "Al", "Al", "As", "As", "As", "As", "As", "As", "Al", "Al", "As", "As", "Al", "Al", "Ni", "Ni", "Ni", "Ni", "Ni", "Ni", "B", "B", "Ni", "Ni", "Ni", "Ni", "Ni", "B", "Ni", "B", "B", "B", "B", "B", "B", "Ni", "Ni", "Ni", "Ni", "Ni", "Ni", "Ni", "Ni", "Ni", "Ni", "Ni", "Ni", "B", "B", "B", "B", "B", "B", "Ni", "Ni", "Ni", "Ni", "Ni", "Ni", "B", "B", "B", "B", "B", "B", "Ni", "Ni", "Ni", "Ni", "Ni", "Ni", "B", "B", "B", "B", "B", "B", "Ni", "Ni", "Ni", "Ni", "Ni", "Ni", "Ni", "Ni", "Ni", "Ni", "Ni", "Ni", "B", "B", "B", "B", "B", "B", "Ni", "Ni", "Ni", "Ni", "Ni", "Ni", "B", "B", "B", "B", "B", "B", "Ni", "Ni", "Ni", "Ni", "Ni", "Ni", "B", "B", "B", "B", "B", "B", "Ni", "Ni", "Ni", "Ni", "Ni", "Ni", "Ni", "Ni", "Ni", "Ni", "Ni", "Ni", "B", "B", "B", "B", "B", "B", "Ni", "Ni", "Ni", "Ni", "Ni", "Ni", "B", "B", "B", "B", "B", "B", "Ni", "Ni", "Ni", "Ni", "Ni", "Ni"], "cartesian_positions_angstrom": [[3.029, 7.836, -16.151], [5.73, 4.062, -16.084], [4.359, 0.254, -16.065], [7.046, 7.883, -16.047], [0.352, 11.59, -16.018], [1.707, 4.001, -16.0], [1.917, 6.002, -15.889], [4.584, 2.244, -15.854], [5.924, 6.037, -15.865], [0.585, 2.236, -15.829], [3.21, 9.803, -15.804], [7.246, 9.837, -15.707], [1.062, 8.286, -15.58], [6.425, 0.75, -15.51], [2.41, 0.705, -15.483], [7.82, 4.537, -15.484], [3.774, 4.508, -15.458], [5.119, 8.315, -15.415], [3.95, 6.523, -15.312], [6.71, 2.777, -15.273], [7.96, 6.558, -15.245], [5.32, 10.336, -15.184], [1.253, 10.255, -15.154], [2.638, 2.684, -15.138], [3.053, 7.885, -14.08], [5.685, 2.066, -14.025], [4.172, 9.592, -14.001], [0.286, 11.566, -13.95], [7.116, 7.852, -13.919], [4.439, 0.392, -13.92], [2.956, 5.777, -13.933], [5.912, 4.144, -13.927], [1.836, 4.027, -13.857], [6.983, 5.868, -13.829], [4.968, 6.296, -13.61], [0.979, 6.268, -13.596], [3.869, 2.717, -13.559], [7.679, 2.54, -13.505], [2.331, 10.264, -13.434], [6.095, 10.029, -13.315], [1.923, 1.579, -12.88], [1.369, 8.196, -12.396], [6.349, 0.943, -12.346], [7.978, 4.51, -12.373], [5.253, 8.033, -12.154], [4.238, 4.451, -12.204], [0.07, 10.19, -12.087], [3.024, 6.428, -12.044], [4.135, 10.302, -11.916], [2.02, 1.485, -10.186], [1.879, 7.142, -10.09], [6.015, 7.143, -9.985], [7.95, 5.656, -10.08], [6.105, 1.395, -9.956], [4.03, 5.741, -9.968], [0.098, 11.36, -9.875], [4.02, 11.524, -9.78], [1.979, 2.81, -8.096], [2.035, 8.492, -8.019], [6.033, 2.895, -8.013], [6.045, 8.527, -7.991], [0.005, 4.272, -8.058], [3.974, 4.241, -8.052], [4.022, 9.898, -7.988], [0.043, 9.88, -7.971], [0.0, 0.0, -6.021], [6.021, 7.095, -6.021], [0.0, 5.676, -6.021], [6.021, 1.419, -6.021], [4.014, 0.0, -6.021], [2.007, 7.095, -6.021], [4.014, 5.676, -6.021], [2.007, 1.419, -6.021], [2.007, 2.838, -4.014], [0.0, 9.934, -4.014], [2.007, 8.514, -4.014], [0.0, 4.257, -4.014], [6.021, 2.838, -4.014], [4.014, 9.934, -4.014], [6.021, 8.514, -4.014], [4.014, 4.257, -4.014], [4.014, 5.676, -2.007], [2.007, 1.419, -2.007], [4.014, 0.0, -2.007], [2.007, 7.095, -2.007], [8.028, 5.676, -2.007], [6.021, 1.419, -2.007], [8.028, 0.0, -2.007], [6.021, 7.095, -2.007], [6.021, 8.514, 0.0], [4.014, 4.257, 0.0], [6.021, 2.838, 0.0], [4.014, 9.934, 0.0], [2.007, 8.514, 0.0], [0.0, 4.257, 0.0], [2.007, 2.838, 0.0], [0.0, 9.934, 0.0], [0.0, 0.0, 2.007], [6.021, 7.095, 2.007], [0.0, 5.676, 2.007], [6.021, 1.419, 2.007], [4.014, 0.0, 2.007], [2.007, 7.095, 2.007], [4.014, 5.676, 2.007], [2.007, 1.419, 2.007], [2.007, 2.838, 4.014], [0.0, 9.934, 4.014], [2.007, 8.514, 4.014], [0.0, 4.257, 4.014], [6.021, 2.838, 4.014], [4.014, 9.934, 4.014], [6.021, 8.514, 4.014], [4.014, 4.257, 4.014], [4.014, 5.676, 6.021], [2.007, 1.419, 6.021], [4.014, 0.0, 6.021], [2.007, 7.095, 6.021], [0.0, 5.676, 6.021], [6.021, 1.419, 6.021], [0.0, 0.0, 6.021], [6.021, 7.095, 6.021], [4.019, 4.266, 8.006], [0.002, 4.265, 8.01], [8.008, 9.892, 8.03], [4.001, 9.891, 8.034], [2.005, 2.871, 7.984], [6.024, 2.869, 7.987], [6.013, 8.476, 8.089], [1.994, 8.476, 8.096], [4.002, 5.81, 9.895], [8.008, 11.384, 9.951], [7.997, 5.718, 9.968], [4.011, 11.388, 9.955], [1.976, 1.416, 9.935], [5.995, 1.453, 9.969], [1.982, 7.13, 10.194], [6.029, 7.14, 10.196], [3.673, 4.228, 11.833], [7.878, 4.3, 12.007], [1.562, 2.518, 12.089], [5.621, 2.606, 12.127], [4.305, 10.361, 12.234], [0.292, 10.379, 12.242], [2.278, 7.425, 12.798], [6.286, 7.445, 12.8], [2.272, 9.931, 13.298], [6.293, 9.94, 13.295], [0.351, 6.127, 13.338], [4.39, 6.075, 13.348], [3.486, 2.349, 13.393], [7.52, 2.364, 13.423], [3.312, 0.325, 13.699], [7.331, 0.346, 13.712], [5.299, 0.798, 13.78], [1.301, 0.809, 13.794], [4.212, 8.502, 13.774], [0.206, 8.512, 13.789], [2.434, 4.636, 13.848], [4.54, 4.139, 13.844], [6.486, 4.649, 13.882], [4.993, 7.109, 14.95], [0.973, 7.092, 14.956], [6.31, 10.919, 15.065], [2.296, 10.911, 15.071], [7.6, 3.391, 15.097], [3.506, 3.366, 15.107], [5.507, 2.85, 15.262], [1.485, 2.834, 15.368], [4.251, 10.46, 15.368], [2.91, 6.672, 15.366], [0.241, 10.467, 15.374], [6.938, 6.697, 15.38], [3.407, 1.342, 15.661], [7.418, 1.355, 15.661], [2.116, 8.924, 15.64], [6.127, 8.931, 15.638], [0.701, 5.11, 15.658], [4.752, 5.127, 15.676], [4.072, 8.448, 15.845], [0.061, 8.456, 15.85], [2.614, 4.673, 15.929], [5.352, 0.883, 15.917], [6.686, 4.682, 15.943], [1.338, 0.876, 15.937], [7.675, 3.375, 17.138], [1.038, 7.162, 17.055], [2.339, 10.948, 17.12], [3.656, 3.387, 17.122], [5.053, 7.163, 17.058], [6.354, 10.959, 17.114], [5.678, 4.094, 17.405], [7.054, 7.847, 17.326], [0.334, 0.295, 17.397], [1.655, 4.085, 17.407], [3.04, 7.844, 17.32], [4.349, 0.294, 17.387], [5.658, 1.962, 17.641], [7.036, 5.733, 17.677], [0.311, 9.497, 17.651], [1.655, 1.945, 17.684], [3.021, 5.729, 17.666], [4.327, 9.498, 17.646], [0.783, 3.331, 18.855], [2.127, 7.122, 18.802], [3.462, 10.896, 18.829], [4.796, 3.334, 18.841], [6.139, 7.122, 18.812], [7.473, 10.891, 18.834], [7.674, 1.534, 19.119], [1.011, 5.324, 19.132], [2.332, 9.106, 19.117], [3.674, 1.538, 19.131], [5.025, 5.326, 19.131], [6.344, 9.105, 19.119], [6.861, 3.804, 19.453], [0.164, 7.582, 19.38], [1.501, 11.37, 19.43], [2.846, 3.803, 19.45], [4.182, 7.585, 19.38], [5.52, 11.372, 19.423], [5.731, 2.009, 19.716], [7.077, 5.801, 19.722], [0.378, 9.569, 19.714], [1.718, 2.006, 19.736], [3.063, 5.8, 19.712], [4.396, 9.573, 19.71], [0.844, 3.392, 20.908], [2.176, 7.188, 20.862], [3.52, 10.968, 20.884], [4.856, 3.386, 20.899], [6.19, 7.186, 20.879], [7.531, 10.961, 20.892], [0.844, 1.251, 21.181], [2.172, 5.053, 21.169], [3.515, 8.832, 21.157], [4.854, 1.256, 21.174], [6.19, 5.048, 21.17], [7.528, 8.827, 21.168], [6.854, 1.96, 21.45], [0.165, 5.754, 21.448], [1.502, 9.55, 21.442], [2.842, 1.969, 21.464], [4.173, 5.741, 21.439], [5.52, 9.545, 21.444], [1.179, 4.462, 22.631], [2.507, 8.248, 22.593], [3.854, 0.676, 22.625], [5.188, 4.458, 22.621], [6.525, 8.252, 22.621], [7.87, 0.677, 22.628], [7.136, 4.002, 22.899], [0.445, 7.792, 22.896], [1.788, 11.574, 22.932], [3.126, 3.997, 22.941], [4.457, 7.782, 22.871], [5.802, 11.57, 22.926], [0.976, 2.471, 23.232], [2.302, 6.243, 23.176], [3.643, 10.029, 23.193], [4.984, 2.459, 23.222], [6.318, 6.252, 23.211], [7.659, 10.035, 23.224], [6.936, 1.997, 23.506], [0.245, 5.788, 23.504], [1.574, 9.578, 23.498], [2.917, 1.994, 23.527], [4.247, 5.777, 23.489], [5.592, 9.575, 23.507], [1.28, 4.518, 24.698], [2.586, 8.275, 24.629], [3.933, 0.694, 24.683], [5.262, 4.497, 24.687], [6.604, 8.298, 24.698], [7.961, 0.719, 24.691], [7.266, 5.216, 24.936], [0.576, 8.994, 24.963], [1.928, 1.387, 24.998], [3.265, 5.159, 24.963], [4.577, 8.998, 24.921], [5.938, 1.398, 24.959], [7.271, 3.091, 25.203], [0.56, 6.878, 25.216], [1.898, 10.623, 25.254], [3.254, 3.051, 25.265], [4.592, 6.859, 25.175], [5.93, 10.634, 25.257]]}, "structure_relaxed_in_r2scan": {"lattice_angstrom": [[8.028, 0.0, 0.0], [0.0, 11.353, 0.0], [0.662, 0.392, 42.494]], "species": ["B", "B", "B", "B", "B", "B", "Ni", "Ni", "Ni", "Ni", "Ni", "Ni", "Ni", "Ni", "Ni", "Ni", "Ni", "Ni", "B", "B", "B", "B", "B", "B", "Ni", "B", "B", "Ni", "Ni", "Ni", "B", "Ni", "Ni", "B", "Ni", "Ni", "Ni", "Ni", "Ni", "Ni", "Al", "Al", "Al", "As", "Al", "As", "As", "Ni", "As", "As", "As", "As", "Al", "As", "Al", "Al", "Al", "Al", "Al", "Al", "Al", "As", "As", "As", "As", "Al", "As", "Al", "As", "Al", "As", "Al", "As", "Al", "As", "Al", "As", "Al", "As", "Al", "As", "Al", "As", "Al", "As", "Al", "As", "Al", "As", "Al", "As", "Al", "As", "Al", "As", "Al", "As", "Al", "As", "Al", "As", "Al", "As", "Al", "As", "Al", "As", "Al", "As", "Al", "As", "Al", "As", "Al", "As", "Al", "As", "Al", "As", "Al", "As", "As", "As", "As", "As", "Al", "Al", "Al", "Al", "Al", "Al", "Al", "Al", "As", "As", "As", "As", "As", "As", "Al", "Al", "As", "As", "Al", "Al", "Ni", "Ni", "Ni", "Ni", "Ni", "Ni", "B", "B", "Ni", "Ni", "Ni", "Ni", "Ni", "B", "Ni", "B", "B", "B", "B", "B", "B", "Ni", "Ni", "Ni", "Ni", "Ni", "Ni", "Ni", "Ni", "Ni", "Ni", "Ni", "Ni", "B", "B", "B", "B", "B", "B", "Ni", "Ni", "Ni", "Ni", "Ni", "Ni", "B", "B", "B", "B", "B", "B", "Ni", "Ni", "Ni", "Ni", "Ni", "Ni", "B", "B", "B", "B", "B", "B", "Ni", "Ni", "Ni", "Ni", "Ni", "Ni", "Ni", "Ni", "Ni", "Ni", "Ni", "Ni", "B", "B", "B", "B", "B", "B", "Ni", "Ni", "Ni", "Ni", "Ni", "Ni", "B", "B", "B", "B", "B", "B", "Ni", "Ni", "Ni", "Ni", "Ni", "Ni", "B", "B", "B", "B", "B", "B", "Ni", "Ni", "Ni", "Ni", "Ni", "Ni", "Ni", "Ni", "Ni", "Ni", "Ni", "Ni", "B", "B", "B", "B", "B", "B", "Ni", "Ni", "Ni", "Ni", "Ni", "Ni", "B", "B", "B", "B", "B", "B", "Ni", "Ni", "Ni", "Ni", "Ni", "Ni"], "cartesian_positions_angstrom": [[3.03, 7.841, -16.149], [5.744, 4.052, -16.069], [4.372, 0.258, -16.067], [7.05, 7.875, -16.046], [0.362, 11.589, -16.026], [1.716, 3.992, -15.998], [1.937, 6.0, -15.895], [4.6, 2.253, -15.879], [5.941, 6.03, -15.878], [0.601, 2.231, -15.796], [3.231, 9.813, -15.803], [7.255, 9.83, -15.729], [1.061, 8.282, -15.571], [6.432, 0.749, -15.532], [2.414, 0.709, -15.515], [7.826, 4.53, -15.476], [3.79, 4.505, -15.434], [5.119, 8.312, -15.424], [3.966, 6.527, -15.308], [6.726, 2.762, -15.25], [7.979, 6.553, -15.253], [5.334, 10.34, -15.19], [1.263, 10.259, -15.156], [2.644, 2.675, -15.124], [3.047, 7.874, -14.09], [5.682, 2.035, -14.048], [4.162, 9.588, -14.011], [0.27, 11.558, -13.966], [7.089, 7.842, -13.939], [4.421, 0.374, -13.917], [2.948, 5.777, -13.953], [5.907, 4.124, -13.897], [1.833, 4.024, -13.832], [6.985, 5.852, -13.868], [4.979, 6.279, -13.612], [0.976, 6.274, -13.597], [3.868, 2.712, -13.564], [7.684, 2.537, -13.48], [2.324, 10.254, -13.437], [6.088, 10.008, -13.331], [1.935, 1.538, -12.916], [1.376, 8.211, -12.392], [6.32, 0.92, -12.348], [7.958, 4.523, -12.381], [5.195, 8.044, -12.166], [4.188, 4.441, -12.203], [0.054, 10.193, -12.083], [2.995, 6.412, -12.054], [4.138, 10.308, -11.9], [2.016, 1.494, -10.189], [1.874, 7.146, -10.088], [6.001, 7.14, -9.997], [7.943, 5.655, -10.096], [6.113, 1.414, -9.951], [4.007, 5.746, -9.965], [0.103, 11.362, -9.874], [4.027, 11.545, -9.777], [1.976, 2.808, -8.102], [2.036, 8.496, -8.024], [6.037, 2.898, -8.015], [6.038, 8.524, -8.002], [0.007, 4.283, -8.053], [3.974, 4.242, -8.038], [4.021, 9.908, -7.987], [0.037, 9.881, -7.967], [0.0, 0.0, -6.021], [6.021, 7.095, -6.021], [0.0, 5.676, -6.021], [6.021, 1.419, -6.021], [4.014, 0.0, -6.021], [2.007, 7.095, -6.021], [4.014, 5.676, -6.021], [2.007, 1.419, -6.021], [2.007, 2.838, -4.014], [0.0, 9.934, -4.014], [2.007, 8.514, -4.014], [0.0, 4.257, -4.014], [6.021, 2.838, -4.014], [4.014, 9.934, -4.014], [6.021, 8.514, -4.014], [4.014, 4.257, -4.014], [4.014, 5.676, -2.007], [2.007, 1.419, -2.007], [4.014, 0.0, -2.007], [2.007, 7.095, -2.007], [8.028, 5.676, -2.007], [6.021, 1.419, -2.007], [8.028, 0.0, -2.007], [6.021, 7.095, -2.007], [6.021, 8.514, 0.0], [4.014, 4.257, 0.0], [6.021, 2.838, 0.0], [4.014, 9.934, 0.0], [2.007, 8.514, 0.0], [0.0, 4.257, 0.0], [2.007, 2.838, 0.0], [0.0, 9.934, 0.0], [0.0, 0.0, 2.007], [6.021, 7.095, 2.007], [0.0, 5.676, 2.007], [6.021, 1.419, 2.007], [4.014, 0.0, 2.007], [2.007, 7.095, 2.007], [4.014, 5.676, 2.007], [2.007, 1.419, 2.007], [2.007, 2.838, 4.014], [0.0, 9.934, 4.014], [2.007, 8.514, 4.014], [0.0, 4.257, 4.014], [6.021, 2.838, 4.014], [4.014, 9.934, 4.014], [6.021, 8.514, 4.014], [4.014, 4.257, 4.014], [4.014, 5.676, 6.021], [2.007, 1.419, 6.021], [4.014, 0.0, 6.021], [2.007, 7.095, 6.021], [0.0, 5.676, 6.021], [6.021, 1.419, 6.021], [0.0, 0.0, 6.021], [6.021, 7.095, 6.021], [4.025, 4.272, 8.011], [0.009, 4.263, 7.999], [8.015, 9.893, 8.018], [4.014, 9.896, 8.025], [2.013, 2.871, 7.989], [6.029, 2.866, 7.999], [6.021, 8.472, 8.094], [2.004, 8.481, 8.096], [4.012, 5.82, 9.913], [8.019, 11.376, 9.954], [8.013, 5.716, 9.962], [4.034, 11.387, 9.96], [1.992, 1.4, 9.925], [6.017, 1.462, 9.992], [1.99, 7.141, 10.175], [6.048, 7.142, 10.189], [3.671, 4.21, 11.813], [7.944, 4.317, 12.007], [1.592, 2.526, 12.057], [5.626, 2.649, 12.146], [4.301, 10.38, 12.24], [0.285, 10.385, 12.246], [2.272, 7.414, 12.792], [6.285, 7.426, 12.814], [2.263, 9.922, 13.292], [6.282, 9.928, 13.293], [0.377, 6.119, 13.384], [4.398, 6.068, 13.37], [3.476, 2.338, 13.411], [7.54, 2.36, 13.424], [3.31, 0.312, 13.704], [7.329, 0.326, 13.727], [5.301, 0.789, 13.758], [1.293, 0.793, 13.761], [4.202, 8.505, 13.777], [0.193, 8.513, 13.803], [2.452, 4.629, 13.84], [4.545, 4.149, 13.848], [6.501, 4.636, 13.866], [4.987, 7.109, 14.959], [0.981, 7.102, 14.978], [6.302, 10.906, 15.057], [2.29, 10.904, 15.058], [7.591, 3.379, 15.096], [3.5, 3.358, 15.109], [5.485, 2.841, 15.26], [1.479, 2.833, 15.356], [4.256, 10.471, 15.38], [2.917, 6.677, 15.371], [0.245, 10.482, 15.386], [6.938, 6.687, 15.375], [3.403, 1.333, 15.667], [7.406, 1.351, 15.66], [2.11, 8.912, 15.629], [6.121, 8.912, 15.619], [0.693, 5.099, 15.694], [4.741, 5.122, 15.7], [4.066, 8.446, 15.845], [0.048, 8.454, 15.857], [2.611, 4.676, 15.924], [5.355, 0.874, 15.906], [6.679, 4.676, 15.932], [1.333, 0.875, 15.922], [7.67, 3.347, 17.13], [1.046, 7.16, 17.064], [2.347, 10.938, 17.113], [3.646, 3.356, 17.118], [5.06, 7.161, 17.064], [6.359, 10.94, 17.11], [5.687, 4.069, 17.404], [7.06, 7.845, 17.333], [0.34, 0.27, 17.396], [1.659, 4.072, 17.399], [3.049, 7.842, 17.33], [4.353, 0.269, 17.386], [5.646, 1.94, 17.641], [7.031, 5.731, 17.665], [0.32, 9.501, 17.653], [1.644, 1.929, 17.675], [3.021, 5.728, 17.665], [4.331, 9.499, 17.649], [0.773, 3.333, 18.848], [2.115, 7.127, 18.812], [3.443, 10.903, 18.833], [4.78, 3.336, 18.837], [6.126, 7.124, 18.817], [7.455, 10.897, 18.837], [7.677, 1.544, 19.129], [1.006, 5.329, 19.13], [2.338, 9.115, 19.132], [3.675, 1.55, 19.142], [5.021, 5.33, 19.138], [6.35, 9.113, 19.129], [6.838, 3.806, 19.424], [0.147, 7.584, 19.374], [1.483, 11.377, 19.423], [2.825, 3.81, 19.431], [4.164, 7.588, 19.373], [5.501, 11.377, 19.415], [5.733, 2.015, 19.713], [7.075, 5.805, 19.714], [0.379, 9.577, 19.708], [1.721, 2.015, 19.731], [3.06, 5.805, 19.709], [4.397, 9.581, 19.704], [0.822, 3.411, 20.899], [2.158, 7.198, 20.863], [3.503, 10.987, 20.878], [4.84, 3.406, 20.892], [6.176, 7.197, 20.873], [7.512, 10.98, 20.886], [0.817, 1.285, 21.173], [2.149, 5.076, 21.165], [3.485, 8.858, 21.146], [4.83, 1.283, 21.168], [6.169, 5.07, 21.165], [7.503, 8.852, 21.157], [6.836, 1.987, 21.455], [0.147, 5.773, 21.448], [1.481, 9.568, 21.44], [2.827, 1.994, 21.469], [4.156, 5.763, 21.446], [5.5, 9.557, 21.44], [1.17, 4.462, 22.63], [2.498, 8.25, 22.593], [3.841, 0.674, 22.621], [5.18, 4.455, 22.622], [6.516, 8.248, 22.617], [7.859, 0.677, 22.623], [7.135, 4.017, 22.915], [0.442, 7.807, 22.904], [1.785, 11.586, 22.944], [3.126, 4.014, 22.959], [4.459, 7.8, 22.89], [5.797, 11.582, 22.923], [0.961, 2.467, 23.22], [2.292, 6.246, 23.175], [3.63, 10.027, 23.174], [4.97, 2.459, 23.213], [6.304, 6.248, 23.202], [7.643, 10.031, 23.202], [6.928, 2.009, 23.504], [0.243, 5.799, 23.499], [1.571, 9.586, 23.494], [2.912, 2.008, 23.518], [4.243, 5.788, 23.489], [5.589, 9.587, 23.495], [1.275, 4.508, 24.696], [2.592, 8.271, 24.635], [3.932, 0.686, 24.673], [5.27, 4.5, 24.691], [6.612, 8.29, 24.692], [7.956, 0.703, 24.682], [7.286, 5.177, 24.932], [0.589, 8.979, 24.963], [1.936, 1.369, 24.994], [3.27, 5.139, 24.966], [4.589, 8.981, 24.91], [5.951, 1.382, 24.955], [7.294, 3.078, 25.212], [0.568, 6.867, 25.208], [1.896, 10.609, 25.255], [3.248, 3.033, 25.268], [4.605, 6.856, 25.18], [5.926, 10.619, 25.247]]}}, {"contact_face": "(110)", "contact_strains_percent": [1.0, -1.7], "area_angstrom2": 91.1, "formula": "Al52As52B65Ni96", "electron_barrier_eV": 0.77, "hole_barrier_eV": 1.22, "interface_energy_J_per_m2": 1.47, "rough_electron_barriers_at_the_semiconductors_upper_and_lower_faces_from_the_field_in_its_middle_eV": [0.89, 0.66], "k_mesh": [4, 2, 1], "largest_force_eV_per_angstrom": 0.048, "relaxation_settled": true, "thickest_mixed_layer_angstrom": 0.0, "contact_atoms": 161, "contact_atoms_over_3.6_angstrom_from_the_semiconductors": 114, "structure_from_the_learned_potential": {"lattice_angstrom": [[-8.028, 0.0, 0.0], [-4.014, -11.353, 0.0], [-4.016, -3.224, 40.923]], "species": ["B", "B", "B", "B", "B", "B", "Ni", "Ni", "Ni", "Ni", "Ni", "Ni", "Ni", "Ni", "Ni", "B", "B", "B", "Ni", "Ni", "Ni", "Ni", "Ni", "Ni", "B", "Ni", "B", "B", "Ni", "Ni", "Ni", "Ni", "Ni", "Ni", "Ni", "B", "Ni", "B", "B", "Al", "As", "Al", "As", "As", "Al", "Al", "As", "As", "As", "Al", "As", "As", "Al", "Al", "Al", "Al", "Al", "Al", "Al", "As", "As", "As", "As", "Al", "As", "Al", "As", "Al", "As", "Al", "As", "Al", "As", "Al", "As", "Al", "As", "Al", "As", "Al", "As", "Al", "As", "Al", "As", "Al", "As", "Al", "As", "Al", "As", "Al", "As", "Al", "As", "Al", "As", "Al", "As", "Al", "As", "Al", "As", "Al", "As", "Al", "As", "Al", "As", "Al", "As", "Al", "As", "Al", "As", "Al", "As", "Al", "As", "As", "As", "As", "As", "Al", "Al", "Al", "Al", "Al", "Al", "Al", "Al", "As", "As", "As", "As", "As", "Al", "As", "As", "Al", "Al", "Al", "As", "Ni", "B", "B", "Ni", "Ni", "Ni", "Ni", "Ni", "Ni", "Ni", "Ni", "B", "B", "B", "Ni", "Ni", "Ni", "Ni", "Ni", "Ni", "B", "B", "B", "Ni", "Ni", "Ni", "Ni", "Ni", "Ni", "Ni", "Ni", "Ni", "B", "B", "B", "B", "B", "B", "B", "B", "B", "B", "B", "B", "Ni", "Ni", "Ni", "Ni", "Ni", "Ni", "Ni", "Ni", "Ni", "B", "B", "B", "Ni", "Ni", "Ni", "Ni", "Ni", "Ni", "B", "B", "B", "Ni", "Ni", "Ni", "Ni", "Ni", "Ni", "Ni", "Ni", "Ni", "B", "B", "B", "B", "B", "B", "B", "B", "B", "B", "B", "B", "Ni", "Ni", "Ni", "Ni", "Ni", "Ni", "Ni", "Ni", "Ni", "B", "B", "B", "Ni", "Ni", "Ni", "Ni", "Ni", "Ni", "B", "B", "B", "Ni", "Ni", "Ni", "Ni", "Ni", "Ni", "Ni", "Ni", "Ni", "B", "B", "B", "B", "B", "B"], "cartesian_positions_angstrom": [[-5.617, -4.217, -16.475], [-4.231, -0.475, -16.473], [-6.942, -8.026, -16.477], [-9.852, -9.105, -16.174], [-7.158, -1.514, -16.122], [-8.552, -5.291, -16.074], [-5.472, -9.727, -16.036], [-2.784, -2.153, -15.947], [-7.932, -9.852, -15.96], [-4.167, -5.922, -15.912], [-6.659, -6.066, -15.85], [-5.293, -2.23, -15.836], [-7.597, -3.453, -15.613], [-10.25, -11.072, -15.615], [-9.002, -7.215, -15.557], [-2.664, -0.058, -15.539], [-4.075, -3.828, -15.494], [-5.408, -7.64, -15.505], [-0.782, -0.738, -15.332], [-3.499, -8.34, -15.302], [-2.21, -4.54, -15.192], [-5.699, -4.342, -14.358], [-4.236, -0.44, -14.351], [-7.032, -8.239, -14.314], [-5.054, -8.883, -14.218], [-9.427, -9.216, -14.164], [-2.394, -1.233, -14.074], [-3.853, -5.008, -13.999], [-8.233, -5.284, -13.946], [-6.873, -1.496, -13.848], [-1.097, -2.717, -13.777], [-6.119, -10.557, -13.757], [-3.665, -2.888, -13.695], [-5.143, -6.7, -13.687], [-11.741, -10.322, -13.641], [-7.351, -3.522, -13.609], [-2.588, -6.571, -13.624], [-9.912, -11.032, -13.528], [-8.814, -7.435, -13.51], [-2.098, -4.414, -12.574], [-0.702, -0.752, -12.518], [-5.639, -3.368, -12.235], [-7.342, -6.743, -12.27], [-4.732, -1.115, -12.206], [-10.408, -8.89, -12.166], [-5.645, -8.744, -12.132], [-3.868, -7.036, -11.715], [-1.883, -4.321, -10.087], [-6.134, -9.895, -10.03], [-0.138, 0.015, -10.086], [-10.13, -9.936, -9.981], [-5.928, -4.235, -9.981], [-4.126, 0.034, -10.06], [-7.892, -5.707, -10.018], [-3.915, -5.613, -9.786], [-1.969, -2.846, -8.067], [-6.001, -2.792, -8.006], [-10.049, -8.512, -7.996], [-6.053, -8.522, -7.995], [-8.026, -1.409, -8.084], [-3.98, -1.418, -8.08], [-8.032, -7.113, -8.032], [-4.032, -7.148, -7.938], [-8.028, -5.676, -6.021], [-10.034, -9.934, -6.021], [-4.014, -5.676, -6.021], [-6.021, -9.934, -6.021], [-4.014, 0.0, -6.021], [-6.021, -4.257, -6.021], [0.0, 0.0, -6.021], [-2.007, -4.257, -6.021], [-6.021, -2.838, -4.014], [-8.028, -7.095, -4.014], [-2.007, -2.838, -4.014], [-4.014, -7.095, -4.014], [-6.021, -8.514, -4.014], [-4.014, -1.419, -4.014], [-10.034, -8.514, -4.014], [-8.028, -1.419, -4.014], [-4.014, 0.0, -2.007], [-6.021, -4.257, -2.007], [0.0, 0.0, -2.007], [-2.007, -4.257, -2.007], [-4.014, -5.676, -2.007], [-6.021, -9.934, -2.007], [-8.028, -5.676, -2.007], [-10.034, -9.934, -2.007], [-6.021, -8.514, 0.0], [-4.014, -1.419, 0.0], [-10.034, -8.514, 0.0], [-8.028, -1.419, 0.0], [-2.007, -2.838, 0.0], [-4.014, -7.095, 0.0], [-6.021, -2.838, 0.0], [-8.028, -7.095, 0.0], [-4.014, -5.676, 2.007], [-6.021, -9.934, 2.007], [-8.028, -5.676, 2.007], [-10.034, -9.934, 2.007], [0.0, 0.0, 2.007], [-2.007, -4.257, 2.007], [-4.014, 0.0, 2.007], [-6.021, -4.257, 2.007], [-2.007, -2.838, 4.014], [-4.014, -7.095, 4.014], [-6.021, -2.838, 4.014], [-8.028, -7.095, 4.014], [-10.034, -8.514, 4.014], [-8.028, -1.419, 4.014], [-6.021, -8.514, 4.014], [-4.014, -1.419, 4.014], [0.0, 0.0, 6.021], [-2.007, -4.257, 6.021], [-4.014, 0.0, 6.021], [-6.021, -4.257, 6.021], [-8.028, -5.676, 6.021], [-10.034, -9.934, 6.021], [-4.014, -5.676, 6.021], [-6.021, -9.934, 6.021], [-3.993, -1.461, 7.961], [-8.023, -1.455, 8.027], [-8.053, -7.112, 8.052], [-4.008, -7.071, 8.058], [-1.991, -2.856, 8.014], [-10.043, -8.505, 8.024], [-6.006, -8.482, 8.03], [-6.036, -2.866, 8.046], [-3.991, 0.124, 9.811], [-8.004, 0.015, 9.967], [-4.046, -5.574, 9.998], [-8.141, -5.77, 10.105], [-10.03, -9.897, 10.036], [-6.173, -4.343, 10.045], [-5.929, -9.854, 10.062], [-2.034, -4.167, 10.086], [-4.581, -1.599, 11.462], [-2.362, -2.728, 12.132], [-3.712, -6.355, 12.333], [-8.075, -7.115, 12.373], [-4.963, -9.284, 12.36], [-6.537, -3.527, 12.353], [-9.425, -10.719, 12.375], [-8.262, -0.706, 12.445], [-6.231, -1.423, 13.37], [-10.929, -8.228, 13.39], [-9.475, -4.435, 13.485], [-6.746, -8.675, 13.641], [-3.765, -1.242, 13.633], [-9.092, -8.85, 13.64], [-7.668, -5.14, 13.632], [-5.149, -5.041, 13.664], [-8.568, -2.704, 13.725], [-9.913, -6.38, 13.788], [-11.306, -10.162, 13.791], [-6.447, -6.65, 13.942], [-7.72, -10.432, 13.925], [-4.954, -2.923, 13.954], [-5.79, -11.068, 14.033], [-4.631, -7.507, 14.124], [-3.104, -3.685, 14.21], [-6.592, -3.37, 15.074], [-9.308, -10.962, 15.082], [-8.02, -7.141, 15.222], [-3.353, -0.266, 15.325], [-6.151, -7.865, 15.409], [-4.726, -4.1, 15.405], [-10.675, -8.216, 15.452], [-7.864, -0.693, 15.426], [-9.226, -4.484, 15.495], [-2.129, -1.878, 15.651], [-3.541, -5.72, 15.716], [-4.863, -9.462, 15.708], [-4.625, -2.006, 15.818], [-6.039, -5.776, 15.859], [-7.353, -9.566, 15.841], [-8.285, -2.629, 15.913], [-10.984, -10.211, 15.921], [-9.699, -6.428, 15.998], [-1.82, 0.08, 16.249], [-4.587, -7.496, 16.326], [-3.184, -3.723, 16.338], [-6.706, -2.16, 16.763], [-8.108, -5.935, 16.849], [-9.4, -9.758, 16.794], [-1.601, -3.233, 17.134], [-2.988, -7.046, 17.176], [-4.28, -10.831, 17.122], [-3.926, -0.079, 17.324], [-5.273, -3.855, 17.355], [-6.636, -7.648, 17.379], [-7.74, -3.949, 17.389], [-9.127, -7.779, 17.417], [-6.401, -0.181, 17.384], [-0.672, -1.432, 17.654], [-2.04, -5.205, 17.693], [-3.354, -9.02, 17.679], [-6.536, -5.54, 17.793], [-7.86, -9.34, 17.782], [-5.166, -1.755, 17.75], [-3.276, -2.471, 17.986], [-4.649, -6.255, 18.012], [-5.957, -10.057, 17.984], [-6.735, -2.242, 18.929], [-8.1, -6.041, 18.963], [-9.424, -9.83, 18.959], [-7.525, -10.534, 19.19], [-4.85, -2.958, 19.184], [-6.207, -6.75, 19.214], [-1.339, -3.309, 19.26], [-2.7, -7.095, 19.277], [-4.009, -10.882, 19.261], [-2.276, -0.764, 19.546], [-3.633, -4.545, 19.571], [-4.972, -8.338, 19.562], [-6.102, -4.648, 19.621], [-7.441, -8.436, 19.632], [-4.746, -0.865, 19.601], [-8.422, -1.485, 19.768], [-9.778, -5.268, 19.789], [-11.112, -9.055, 19.787], [-3.302, -2.565, 20.124], [-4.655, -6.358, 20.15], [-5.987, -10.138, 20.142], [-6.836, -1.016, 20.61], [-8.183, -4.812, 20.637], [-9.522, -8.596, 20.639], [-1.713, -2.114, 20.972], [-3.064, -5.898, 20.994], [-4.406, -9.677, 20.994], [-8.065, -10.286, 21.158], [-5.379, -2.725, 21.137], [-6.732, -6.509, 21.172], [-7.851, -2.829, 21.195], [-9.205, -6.617, 21.214], [-10.543, -10.386, 21.222], [-0.784, -0.278, 21.495], [-2.104, -4.076, 21.502], [-3.469, -7.857, 21.515], [-6.627, -4.414, 21.575], [-7.972, -8.195, 21.594], [-5.286, -0.616, 21.556], [-3.391, -1.323, 21.797], [-4.739, -5.125, 21.83], [-6.085, -8.906, 21.841], [-6.85, -1.111, 22.74], [-8.187, -4.914, 22.777], [-9.543, -8.675, 22.787], [-7.658, -9.387, 23.034], [-4.956, -1.82, 22.96], [-6.301, -5.614, 23.016], [-1.442, -2.174, 23.063], [-2.77, -5.959, 23.099], [-4.132, -9.733, 23.121], [-6.412, -10.961, 23.369], [-3.716, -3.395, 23.353], [-5.089, -7.196, 23.401], [-6.199, -3.518, 23.406], [-7.556, -7.3, 23.457], [-8.89, -11.061, 23.421], [-0.506, -0.335, 23.601], [-1.831, -4.132, 23.609], [-3.2, -7.922, 23.634], [-3.427, -1.416, 23.94], [-4.741, -5.21, 23.963], [-6.133, -8.982, 24.019]]}, "structure_relaxed_in_r2scan": {"lattice_angstrom": [[-8.028, 0.0, 0.0], [-4.014, -11.353, 0.0], [-4.024, -3.221, 40.934]], "species": ["B", "B", "B", "B", "B", "B", "Ni", "Ni", "Ni", "Ni", "Ni", "Ni", "Ni", "Ni", "Ni", "B", "B", "B", "Ni", "Ni", "Ni", "Ni", "Ni", "Ni", "B", "Ni", "B", "B", "Ni", "Ni", "Ni", "Ni", "Ni", "Ni", "Ni", "B", "Ni", "B", "B", "Al", "As", "Al", "As", "As", "Al", "Al", "As", "As", "As", "Al", "As", "As", "Al", "Al", "Al", "Al", "Al", "Al", "Al", "As", "As", "As", "As", "Al", "As", "Al", "As", "Al", "As", "Al", "As", "Al", "As", "Al", "As", "Al", "As", "Al", "As", "Al", "As", "Al", "As", "Al", "As", "Al", "As", "Al", "As", "Al", "As", "Al", "As", "Al", "As", "Al", "As", "Al", "As", "Al", "As", "Al", "As", "Al", "As", "Al", "As", "Al", "As", "Al", "As", "Al", "As", "Al", "As", "Al", "As", "Al", "As", "As", "As", "As", "As", "Al", "Al", "Al", "Al", "Al", "Al", "Al", "Al", "As", "As", "As", "As", "As", "Al", "As", "As", "Al", "Al", "Al", "As", "Ni", "B", "B", "Ni", "Ni", "Ni", "Ni", "Ni", "Ni", "Ni", "Ni", "B", "B", "B", "Ni", "Ni", "Ni", "Ni", "Ni", "Ni", "B", "B", "B", "Ni", "Ni", "Ni", "Ni", "Ni", "Ni", "Ni", "Ni", "Ni", "B", "B", "B", "B", "B", "B", "B", "B", "B", "B", "B", "B", "Ni", "Ni", "Ni", "Ni", "Ni", "Ni", "Ni", "Ni", "Ni", "B", "B", "B", "Ni", "Ni", "Ni", "Ni", "Ni", "Ni", "B", "B", "B", "Ni", "Ni", "Ni", "Ni", "Ni", "Ni", "Ni", "Ni", "Ni", "B", "B", "B", "B", "B", "B", "B", "B", "B", "B", "B", "B", "Ni", "Ni", "Ni", "Ni", "Ni", "Ni", "Ni", "Ni", "Ni", "B", "B", "B", "Ni", "Ni", "Ni", "Ni", "Ni", "Ni", "B", "B", "B", "Ni", "Ni", "Ni", "Ni", "Ni", "Ni", "Ni", "Ni", "Ni", "B", "B", "B", "B", "B", "B"], "cartesian_positions_angstrom": [[-5.619, -4.217, -16.46], [-4.235, -0.491, -16.437], [-6.953, -8.034, -16.473], [-9.84, -9.094, -16.173], [-7.151, -1.51, -16.117], [-8.536, -5.278, -16.073], [-5.468, -9.715, -16.031], [-2.757, -2.143, -15.956], [-7.944, -9.863, -15.959], [-4.165, -5.918, -15.929], [-6.663, -6.068, -15.849], [-5.292, -2.229, -15.844], [-7.575, -3.467, -15.622], [-10.229, -11.078, -15.626], [-8.988, -7.21, -15.582], [-2.652, -0.055, -15.529], [-4.06, -3.814, -15.503], [-5.399, -7.623, -15.511], [-0.753, -0.706, -15.344], [-3.493, -8.328, -15.316], [-2.203, -4.538, -15.209], [-5.687, -4.319, -14.363], [-4.214, -0.43, -14.32], [-7.046, -8.23, -14.322], [-5.043, -8.853, -14.215], [-9.428, -9.198, -14.149], [-2.353, -1.208, -14.071], [-3.846, -4.994, -14.009], [-8.259, -5.288, -13.95], [-6.876, -1.49, -13.837], [-1.093, -2.718, -13.81], [-6.084, -10.515, -13.764], [-3.656, -2.893, -13.698], [-5.152, -6.686, -13.682], [-11.728, -10.307, -13.643], [-7.349, -3.526, -13.625], [-2.603, -6.566, -13.622], [-9.918, -11.035, -13.559], [-8.812, -7.393, -13.552], [-2.087, -4.389, -12.586], [-0.711, -0.746, -12.518], [-5.637, -3.37, -12.23], [-7.335, -6.715, -12.271], [-4.73, -1.136, -12.209], [-10.428, -8.918, -12.145], [-5.722, -8.732, -12.123], [-3.876, -7.059, -11.724], [-1.902, -4.306, -10.087], [-6.136, -9.902, -10.013], [-0.142, 0.005, -10.097], [-10.129, -9.958, -9.961], [-5.944, -4.245, -9.972], [-4.118, 0.016, -10.075], [-7.912, -5.71, -10.028], [-3.93, -5.62, -9.801], [-1.978, -2.852, -8.074], [-6.007, -2.791, -8.014], [-10.051, -8.513, -8.004], [-6.054, -8.523, -8.001], [-8.035, -1.409, -8.072], [-3.985, -1.417, -8.068], [-8.035, -7.111, -8.025], [-4.036, -7.146, -7.937], [-8.028, -5.676, -6.021], [-10.034, -9.934, -6.021], [-4.014, -5.676, -6.021], [-6.021, -9.934, -6.021], [-4.014, 0.0, -6.021], [-6.021, -4.257, -6.021], [0.0, 0.0, -6.021], [-2.007, -4.257, -6.021], [-6.021, -2.838, -4.014], [-8.028, -7.095, -4.014], [-2.007, -2.838, -4.014], [-4.014, -7.095, -4.014], [-6.021, -8.514, -4.014], [-4.014, -1.419, -4.014], [-10.034, -8.514, -4.014], [-8.028, -1.419, -4.014], [-4.014, 0.0, -2.007], [-6.021, -4.257, -2.007], [0.0, 0.0, -2.007], [-2.007, -4.257, -2.007], [-4.014, -5.676, -2.007], [-6.021, -9.934, -2.007], [-8.028, -5.676, -2.007], [-10.034, -9.934, -2.007], [-6.021, -8.514, 0.0], [-4.014, -1.419, 0.0], [-10.034, -8.514, 0.0], [-8.028, -1.419, 0.0], [-2.007, -2.838, 0.0], [-4.014, -7.095, 0.0], [-6.021, -2.838, 0.0], [-8.028, -7.095, 0.0], [-4.014, -5.676, 2.007], [-6.021, -9.934, 2.007], [-8.028, -5.676, 2.007], [-10.034, -9.934, 2.007], [0.0, 0.0, 2.007], [-2.007, -4.257, 2.007], [-4.014, 0.0, 2.007], [-6.021, -4.257, 2.007], [-2.007, -2.838, 4.014], [-4.014, -7.095, 4.014], [-6.021, -2.838, 4.014], [-8.028, -7.095, 4.014], [-10.034, -8.514, 4.014], [-8.028, -1.419, 4.014], [-6.021, -8.514, 4.014], [-4.014, -1.419, 4.014], [0.0, 0.0, 6.021], [-2.007, -4.257, 6.021], [-4.014, 0.0, 6.021], [-6.021, -4.257, 6.021], [-8.028, -5.676, 6.021], [-10.034, -9.934, 6.021], [-4.014, -5.676, 6.021], [-6.021, -9.934, 6.021], [-3.993, -1.458, 7.968], [-8.022, -1.444, 8.022], [-8.048, -7.112, 8.037], [-4.006, -7.064, 8.046], [-1.987, -2.855, 8.022], [-10.043, -8.502, 8.023], [-6.0, -8.487, 8.047], [-6.039, -2.865, 8.055], [-3.998, 0.132, 9.828], [-7.99, 0.019, 9.978], [-4.047, -5.571, 10.001], [-8.144, -5.795, 10.116], [-10.025, -9.867, 10.03], [-6.181, -4.35, 10.033], [-5.926, -9.851, 10.082], [-2.028, -4.169, 10.088], [-4.596, -1.628, 11.458], [-2.364, -2.714, 12.132], [-3.703, -6.299, 12.349], [-8.038, -7.116, 12.388], [-4.954, -9.306, 12.382], [-6.553, -3.538, 12.346], [-9.411, -10.758, 12.375], [-8.288, -0.72, 12.421], [-6.256, -1.434, 13.385], [-10.945, -8.262, 13.404], [-9.49, -4.445, 13.474], [-6.746, -8.692, 13.652], [-3.78, -1.225, 13.648], [-9.091, -8.87, 13.612], [-7.679, -5.141, 13.631], [-5.155, -5.016, 13.673], [-8.562, -2.718, 13.717], [-9.905, -6.414, 13.759], [-11.28, -10.21, 13.782], [-6.461, -6.652, 13.947], [-7.72, -10.438, 13.941], [-4.976, -2.91, 13.974], [-5.786, -11.086, 14.066], [-4.627, -7.487, 14.104], [-3.115, -3.676, 14.196], [-6.6, -3.395, 15.089], [-9.297, -10.974, 15.114], [-8.035, -7.162, 15.234], [-3.355, -0.273, 15.347], [-6.15, -7.863, 15.399], [-4.726, -4.096, 15.419], [-10.672, -8.214, 15.448], [-7.852, -0.704, 15.434], [-9.237, -4.482, 15.485], [-2.13, -1.881, 15.656], [-3.528, -5.725, 15.707], [-4.84, -9.451, 15.69], [-4.656, -2.002, 15.832], [-6.05, -5.782, 15.868], [-7.348, -9.572, 15.853], [-8.293, -2.646, 15.898], [-10.984, -10.22, 15.916], [-9.701, -6.442, 15.99], [-1.805, 0.095, 16.228], [-4.576, -7.486, 16.302], [-3.168, -3.72, 16.311], [-6.72, -2.195, 16.803], [-8.104, -5.974, 16.876], [-9.403, -9.78, 16.828], [-1.602, -3.239, 17.14], [-2.981, -7.058, 17.18], [-4.277, -10.836, 17.118], [-3.932, -0.076, 17.344], [-5.298, -3.844, 17.364], [-6.647, -7.639, 17.384], [-7.759, -3.971, 17.407], [-9.134, -7.788, 17.441], [-6.405, -0.196, 17.405], [-0.652, -1.45, 17.644], [-2.034, -5.22, 17.678], [-3.336, -9.04, 17.672], [-6.538, -5.538, 17.804], [-7.862, -9.34, 17.795], [-5.176, -1.755, 17.772], [-3.283, -2.474, 17.964], [-4.646, -6.254, 17.986], [-5.946, -10.043, 17.97], [-6.743, -2.257, 18.965], [-8.108, -6.057, 18.986], [-9.426, -9.849, 18.989], [-7.523, -10.54, 19.196], [-4.857, -2.972, 19.19], [-6.206, -6.756, 19.214], [-1.35, -3.295, 19.264], [-2.705, -7.083, 19.282], [-4.006, -10.876, 19.268], [-2.268, -0.758, 19.514], [-3.626, -4.536, 19.544], [-4.956, -8.326, 19.539], [-6.1, -4.661, 19.627], [-7.429, -8.449, 19.636], [-4.732, -0.886, 19.607], [-8.427, -1.483, 19.769], [-9.779, -5.267, 19.788], [-11.106, -9.057, 19.787], [-3.292, -2.542, 20.092], [-4.64, -6.335, 20.118], [-5.97, -10.119, 20.109], [-6.855, -1.028, 20.646], [-8.2, -4.832, 20.678], [-9.533, -8.621, 20.679], [-1.72, -2.107, 20.97], [-3.066, -5.894, 20.992], [-4.407, -9.672, 20.988], [-8.091, -10.272, 21.166], [-5.398, -2.712, 21.148], [-6.748, -6.495, 21.179], [-7.871, -2.839, 21.217], [-9.217, -6.626, 21.237], [-10.563, -10.393, 21.255], [-0.789, -0.283, 21.482], [-2.109, -4.083, 21.494], [-3.463, -7.868, 21.512], [-6.63, -4.401, 21.587], [-7.973, -8.184, 21.602], [-5.293, -0.607, 21.564], [-3.396, -1.314, 21.782], [-4.743, -5.115, 21.808], [-6.087, -8.898, 21.814], [-6.864, -1.115, 22.763], [-8.196, -4.913, 22.803], [-9.547, -8.677, 22.814], [-7.657, -9.388, 23.026], [-4.962, -1.817, 22.967], [-6.303, -5.61, 23.014], [-1.458, -2.148, 23.066], [-2.79, -5.936, 23.104], [-4.155, -9.708, 23.13], [-6.416, -10.954, 23.351], [-3.717, -3.384, 23.337], [-5.083, -7.18, 23.39], [-6.208, -3.513, 23.411], [-7.54, -7.307, 23.462], [-8.896, -11.063, 23.431], [-0.516, -0.322, 23.598], [-1.84, -4.118, 23.604], [-3.202, -7.91, 23.63], [-3.422, -1.392, 23.926], [-4.746, -5.167, 23.947], [-6.123, -8.955, 23.988]]}}, {"contact_face": "(001)", "contact_strains_percent": [4.5, -5.0], "area_angstrom2": 91.1, "formula": "Al57As56B54Ni87", "electron_barrier_eV": 0.74, "hole_barrier_eV": 1.25, "interface_energy_J_per_m2": 1.16, "rough_electron_barriers_at_the_semiconductors_upper_and_lower_faces_from_the_field_in_its_middle_eV": [0.85, 0.62], "k_mesh": [4, 2, 1], "largest_force_eV_per_angstrom": 0.078, "relaxation_settled": true, "thickest_mixed_layer_angstrom": 0.5, "contact_atoms": 141, "contact_atoms_over_3.6_angstrom_from_the_semiconductors": 87, "structure_from_the_learned_potential": {"lattice_angstrom": [[-8.028, 0.0, 0.0], [-4.014, -11.353, 0.0], [-0.039, -1.805, 41.042]], "species": ["Ni", "Ni", "Ni", "Ni", "Ni", "Ni", "B", "B", "B", "B", "B", "B", "Ni", "Ni", "Ni", "Ni", "Ni", "Ni", "B", "B", "B", "Ni", "B", "B", "B", "Ni", "Ni", "Ni", "Ni", "Ni", "Ni", "Ni", "Ni", "Ni", "Ni", "Ni", "Al", "As", "Al", "As", "Ni", "Ni", "As", "Al", "Al", "As", "Al", "As", "As", "Al", "As", "Al", "As", "Al", "As", "As", "As", "Al", "As", "Al", "Al", "Al", "Al", "Al", "Al", "Al", "As", "As", "As", "As", "Al", "As", "Al", "As", "Al", "As", "Al", "As", "Al", "As", "Al", "As", "Al", "As", "Al", "As", "Al", "As", "Al", "As", "Al", "As", "Al", "As", "Al", "As", "Al", "As", "Al", "As", "Al", "As", "Al", "As", "Al", "As", "Al", "As", "Al", "As", "Al", "As", "Al", "As", "Al", "As", "Al", "As", "Al", "As", "Al", "As", "Al", "As", "Al", "As", "As", "As", "As", "As", "Al", "Al", "Al", "Al", "Al", "Al", "As", "Al", "Al", "As", "As", "As", "As", "As", "As", "Al", "Ni", "Al", "Al", "Al", "As", "Al", "Ni", "Ni", "Ni", "Ni", "Ni", "Ni", "Ni", "Ni", "Ni", "Ni", "Ni", "B", "B", "B", "B", "Ni", "B", "B", "Ni", "Ni", "Ni", "Ni", "Ni", "Ni", "B", "B", "B", "B", "B", "B", "Ni", "Ni", "Ni", "Ni", "Ni", "Ni", "B", "B", "B", "B", "B", "B", "Ni", "Ni", "Ni", "Ni", "Ni", "Ni", "Ni", "Ni", "Ni", "Ni", "Ni", "Ni", "B", "B", "B", "B", "B", "B", "Ni", "Ni", "Ni", "Ni", "Ni", "Ni", "B", "B", "B", "B", "B", "B", "Ni", "Ni", "Ni", "Ni", "Ni", "Ni", "B", "B", "B", "B", "B", "B", "Ni", "Ni", "Ni", "Ni", "Ni", "Ni", "Ni", "Ni", "Ni", "Ni", "Ni", "Ni", "B", "B", "B", "B", "B", "B"], "cartesian_positions_angstrom": [[-9.383, -5.697, -18.024], [-10.717, -9.463, -17.997], [-5.976, -7.538, -17.995], [-8.006, -1.893, -18.013], [-4.658, -3.75, -17.997], [-3.328, 0.05, -17.906], [-7.922, -7.029, -17.589], [-1.937, -1.385, -17.579], [-6.616, -3.248, -17.578], [-4.604, -8.955, -17.531], [-3.28, -5.165, -17.538], [-9.279, -10.819, -17.466], [-1.985, -3.447, -17.366], [-8.161, -8.985, -17.35], [-6.805, -5.226, -17.363], [-5.483, -1.465, -17.36], [-4.701, -11.005, -17.273], [-3.396, -7.169, -17.256], [-9.735, -9.559, -16.273], [-8.424, -5.919, -16.29], [-3.666, -3.95, -16.202], [-6.092, -9.393, -16.164], [-7.07, -2.073, -16.183], [-5.006, -7.687, -16.143], [-2.312, -0.182, -16.11], [-3.439, -1.963, -16.15], [-4.792, -5.642, -15.933], [-6.62, -0.062, -15.767], [-6.929, -7.166, -15.769], [-5.558, -3.349, -15.751], [-0.945, -1.636, -15.754], [-9.44, -7.664, -15.663], [-2.223, -5.304, -15.652], [-3.642, -9.15, -15.64], [-8.032, -4.012, -15.621], [-8.162, -10.718, -15.548], [-3.478, -6.982, -14.52], [-1.929, -3.298, -14.472], [-5.013, -1.328, -14.456], [-9.9, -9.704, -14.138], [-7.136, -2.18, -14.155], [-2.683, -0.819, -14.114], [-6.214, -4.742, -14.081], [-0.323, 0.095, -14.17], [-8.414, -6.097, -14.109], [-6.386, -9.869, -13.946], [-5.955, -2.898, -12.154], [-4.046, -7.17, -12.115], [-3.967, -1.372, -12.072], [-1.949, -2.705, -12.014], [-7.957, -1.318, -12.044], [-6.12, -8.474, -11.965], [-8.144, -7.082, -11.898], [-10.081, -8.543, -11.843], [-2.022, -4.239, -10.092], [-6.015, -4.248, -10.092], [-6.009, -9.951, -10.021], [-4.016, -5.668, -10.114], [-10.007, -9.989, -9.937], [-3.987, -0.017, -10.017], [-8.042, -5.613, -9.971], [-7.998, 0.002, -9.976], [-6.013, -2.857, -8.039], [-2.025, -2.855, -8.032], [-6.006, -8.508, -8.012], [-10.031, -8.484, -7.986], [-4.009, -7.072, -8.078], [-4.016, -1.435, -8.029], [-8.014, -7.088, -8.022], [-8.034, -1.454, -8.024], [-8.028, -5.676, -6.021], [-10.034, -9.934, -6.021], [-4.014, -5.676, -6.021], [-6.021, -9.934, -6.021], [-4.014, 0.0, -6.021], [-6.021, -4.257, -6.021], [0.0, 0.0, -6.021], [-2.007, -4.257, -6.021], [-6.021, -2.838, -4.014], [-8.028, -7.095, -4.014], [-2.007, -2.838, -4.014], [-4.014, -7.095, -4.014], [-6.021, -8.514, -4.014], [-4.014, -1.419, -4.014], [-10.034, -8.514, -4.014], [-8.028, -1.419, -4.014], [-4.014, 0.0, -2.007], [-6.021, -4.257, -2.007], [0.0, 0.0, -2.007], [-2.007, -4.257, -2.007], [-4.014, -5.676, -2.007], [-6.021, -9.934, -2.007], [-8.028, -5.676, -2.007], [-10.034, -9.934, -2.007], [-6.021, -8.514, 0.0], [-4.014, -1.419, 0.0], [-10.034, -8.514, 0.0], [-8.028, -1.419, 0.0], [-2.007, -2.838, 0.0], [-4.014, -7.095, 0.0], [-6.021, -2.838, 0.0], [-8.028, -7.095, 0.0], [-4.014, -5.676, 2.007], [-6.021, -9.934, 2.007], [-8.028, -5.676, 2.007], [-10.034, -9.934, 2.007], [0.0, 0.0, 2.007], [-2.007, -4.257, 2.007], [-4.014, 0.0, 2.007], [-6.021, -4.257, 2.007], [-2.007, -2.838, 4.014], [-4.014, -7.095, 4.014], [-6.021, -2.838, 4.014], [-8.028, -7.095, 4.014], [-10.034, -8.514, 4.014], [-8.028, -1.419, 4.014], [-6.021, -8.514, 4.014], [-4.014, -1.419, 4.014], [0.0, 0.0, 6.021], [-2.007, -4.257, 6.021], [-4.014, 0.0, 6.021], [-6.021, -4.257, 6.021], [-8.028, -5.676, 6.021], [-10.034, -9.934, 6.021], [-4.014, -5.676, 6.021], [-6.021, -9.934, 6.021], [-8.004, -7.128, 7.965], [-3.994, -7.167, 7.98], [-8.067, -1.439, 8.018], [-4.024, -1.372, 8.087], [-2.046, -2.803, 7.992], [-6.021, -2.785, 8.031], [-6.001, -8.552, 8.058], [-10.012, -8.554, 8.054], [-4.047, -5.617, 9.809], [-7.958, -5.576, 9.856], [-2.023, -4.245, 9.967], [-8.078, -0.09, 10.058], [-4.028, 0.107, 10.07], [-5.975, -4.186, 10.066], [-10.124, -10.004, 10.056], [-6.021, -9.877, 10.169], [-8.266, -7.327, 11.419], [-8.143, -1.723, 12.054], [-4.221, -6.767, 12.072], [-2.115, -3.306, 12.25], [-5.066, -10.644, 12.287], [-10.834, -9.757, 12.438], [-6.477, -8.48, 12.503], [-5.366, -4.227, 12.527], [-3.81, -0.46, 12.566], [-9.876, -6.323, 12.838], [-4.113, -2.508, 13.677], [-1.907, -1.191, 13.718], [-4.469, -8.596, 13.731], [-3.327, -4.82, 13.788], [-6.757, -2.853, 13.785], [-7.855, -6.787, 13.807], [-7.386, -0.511, 13.832], [-9.232, -10.549, 13.909], [-5.415, -6.292, 14.026], [-6.782, -10.212, 14.131], [-8.819, -4.45, 14.161], [-6.88, -4.91, 14.161], [-5.564, -1.227, 14.234], [-4.85, -10.631, 14.259], [-8.142, -8.803, 14.305], [-10.037, -8.294, 14.391], [-3.475, -6.89, 14.39], [-2.268, -3.085, 14.416], [-5.256, -4.231, 15.313], [-6.542, -8.111, 15.37], [-3.937, -0.676, 15.42], [-11.292, -10.046, 15.415], [-8.611, -2.383, 15.421], [-9.949, -6.172, 15.432], [-7.259, -3.811, 15.634], [-5.897, -0.078, 15.7], [-5.227, -9.531, 15.7], [-8.539, -7.613, 15.705], [-3.981, -5.736, 15.715], [-2.525, -1.974, 15.815], [-7.37, -5.837, 15.987], [-1.411, -0.173, 16.043], [-6.077, -2.062, 16.054], [-4.063, -7.782, 16.068], [-2.75, -4.001, 16.093], [-8.68, -9.681, 16.105], [-10.35, -10.305, 17.171], [-2.997, -0.832, 17.195], [-7.689, -2.725, 17.157], [-4.381, -4.619, 17.141], [-9.003, -6.509, 17.159], [-5.681, -8.422, 17.166], [-4.283, -9.809, 17.689], [-4.961, -0.356, 17.697], [-1.603, -2.244, 17.717], [-6.31, -4.136, 17.614], [-2.966, -6.021, 17.689], [-7.621, -7.912, 17.648], [-10.114, -8.285, 17.612], [-6.764, -10.175, 17.649], [-7.454, -0.713, 17.608], [-4.1, -2.604, 17.608], [-8.79, -4.506, 17.596], [-5.442, -6.396, 17.588], [-4.028, -7.794, 18.118], [-8.705, -9.685, 18.134], [-1.354, -0.225, 18.124], [-6.034, -2.125, 18.11], [-2.701, -4.01, 18.133], [-7.37, -5.899, 18.08], [-10.324, -10.312, 19.235], [-2.954, -0.853, 19.259], [-7.626, -2.756, 19.222], [-4.322, -4.614, 19.228], [-8.972, -6.53, 19.219], [-5.635, -8.414, 19.234], [-9.129, -8.542, 19.517], [-5.768, -10.428, 19.529], [-6.456, -0.97, 19.504], [-3.111, -2.858, 19.53], [-7.793, -4.761, 19.499], [-4.432, -6.634, 19.504], [-3.07, -8.044, 19.91], [-7.741, -9.931, 19.916], [-0.39, -0.481, 19.919], [-5.062, -2.337, 19.917], [-1.727, -4.25, 19.905], [-6.408, -6.142, 19.885], [-6.751, 0.133, 20.994], [-3.414, -1.746, 21.038], [-8.094, -3.645, 20.982], [-4.751, -5.537, 20.987], [-9.434, -7.432, 20.976], [-6.076, -9.321, 20.999], [-9.654, -9.449, 21.472], [-2.288, 0.016, 21.503], [-6.974, -1.879, 21.472], [-3.623, -3.752, 21.504], [-8.311, -5.666, 21.465], [-4.967, -7.55, 21.483], [-4.162, -9.866, 21.498], [-4.833, -0.388, 21.487], [-1.504, -2.291, 21.508], [-6.169, -4.174, 21.435], [-2.842, -6.083, 21.462], [-7.507, -7.955, 21.447], [-3.065, -8.103, 21.988], [-7.712, -9.942, 21.959], [-0.377, -0.538, 21.994], [-5.036, -2.359, 21.994], [-1.696, -4.309, 21.956], [-6.377, -6.166, 21.949]]}, "structure_relaxed_in_r2scan": {"lattice_angstrom": [[-8.028, 0.0, 0.0], [-4.014, -11.353, 0.0], [-0.042, -1.823, 41.052]], "species": ["Ni", "Ni", "Ni", "Ni", "Ni", "Ni", "B", "B", "B", "B", "B", "B", "Ni", "Ni", "Ni", "Ni", "Ni", "Ni", "B", "B", "B", "Ni", "B", "B", "B", "Ni", "Ni", "Ni", "Ni", "Ni", "Ni", "Ni", "Ni", "Ni", "Ni", "Ni", "Al", "As", "Al", "As", "Ni", "Ni", "As", "Al", "Al", "As", "Al", "As", "As", "Al", "As", "Al", "As", "Al", "As", "As", "As", "Al", "As", "Al", "Al", "Al", "Al", "Al", "Al", "Al", "As", "As", "As", "As", "Al", "As", "Al", "As", "Al", "As", "Al", "As", "Al", "As", "Al", "As", "Al", "As", "Al", "As", "Al", "As", "Al", "As", "Al", "As", "Al", "As", "Al", "As", "Al", "As", "Al", "As", "Al", "As", "Al", "As", "Al", "As", "Al", "As", "Al", "As", "Al", "As", "Al", "As", "Al", "As", "Al", "As", "Al", "As", "Al", "As", "Al", "As", "Al", "As", "As", "As", "As", "As", "Al", "Al", "Al", "Al", "Al", "Al", "As", "Al", "Al", "As", "As", "As", "As", "As", "As", "Al", "Ni", "Al", "Al", "Al", "As", "Al", "Ni", "Ni", "Ni", "Ni", "Ni", "Ni", "Ni", "Ni", "Ni", "Ni", "Ni", "B", "B", "B", "B", "Ni", "B", "B", "Ni", "Ni", "Ni", "Ni", "Ni", "Ni", "B", "B", "B", "B", "B", "B", "Ni", "Ni", "Ni", "Ni", "Ni", "Ni", "B", "B", "B", "B", "B", "B", "Ni", "Ni", "Ni", "Ni", "Ni", "Ni", "Ni", "Ni", "Ni", "Ni", "Ni", "Ni", "B", "B", "B", "B", "B", "B", "Ni", "Ni", "Ni", "Ni", "Ni", "Ni", "B", "B", "B", "B", "B", "B", "Ni", "Ni", "Ni", "Ni", "Ni", "Ni", "B", "B", "B", "B", "B", "B", "Ni", "Ni", "Ni", "Ni", "Ni", "Ni", "Ni", "Ni", "Ni", "Ni", "Ni", "Ni", "B", "B", "B", "B", "B", "B"], "cartesian_positions_angstrom": [[-9.371, -5.694, -18.025], [-10.72, -9.474, -17.999], [-5.983, -7.55, -18.003], [-7.992, -1.89, -18.017], [-4.645, -3.756, -17.992], [-3.329, 0.055, -17.906], [-7.907, -7.007, -17.601], [-1.923, -1.371, -17.585], [-6.592, -3.232, -17.574], [-4.59, -8.934, -17.54], [-3.265, -5.146, -17.534], [-9.267, -10.799, -17.48], [-1.963, -3.439, -17.356], [-8.155, -8.961, -17.327], [-6.79, -5.223, -17.339], [-5.452, -1.467, -17.347], [-4.692, -11.003, -17.282], [-3.373, -7.16, -17.254], [-9.741, -9.548, -16.271], [-8.429, -5.93, -16.274], [-3.651, -3.942, -16.162], [-6.07, -9.393, -16.164], [-7.064, -2.078, -16.185], [-5.002, -7.667, -16.163], [-2.308, -0.177, -16.112], [-3.418, -1.95, -16.146], [-4.774, -5.629, -15.963], [-6.615, -0.051, -15.783], [-6.931, -7.186, -15.771], [-5.553, -3.354, -15.739], [-0.934, -1.625, -15.759], [-9.44, -7.675, -15.618], [-2.21, -5.311, -15.651], [-3.643, -9.13, -15.648], [-8.034, -3.991, -15.637], [-8.148, -10.67, -15.54], [-3.493, -6.965, -14.527], [-1.978, -3.29, -14.493], [-5.016, -1.314, -14.492], [-9.93, -9.741, -14.113], [-7.14, -2.177, -14.162], [-2.692, -0.781, -14.102], [-6.228, -4.731, -14.054], [-0.321, 0.098, -14.181], [-8.397, -6.058, -14.1], [-6.398, -9.841, -13.965], [-5.976, -2.908, -12.154], [-4.05, -7.163, -12.105], [-3.996, -1.397, -12.07], [-1.981, -2.733, -12.035], [-7.988, -1.354, -12.049], [-6.132, -8.453, -11.976], [-8.168, -7.086, -11.9], [-10.099, -8.564, -11.867], [-2.022, -4.239, -10.076], [-6.021, -4.255, -10.08], [-6.018, -9.951, -10.032], [-4.014, -5.675, -10.114], [-10.018, -9.995, -9.937], [-3.997, -0.024, -10.035], [-8.048, -5.626, -9.973], [-8.006, -0.012, -10.007], [-6.018, -2.853, -8.047], [-2.025, -2.85, -8.038], [-6.01, -8.517, -8.028], [-10.036, -8.49, -8.0], [-4.015, -7.073, -8.066], [-4.019, -1.429, -8.024], [-8.017, -7.093, -8.011], [-8.038, -1.444, -8.022], [-8.028, -5.676, -6.021], [-10.034, -9.934, -6.021], [-4.014, -5.676, -6.021], [-6.021, -9.934, -6.021], [-4.014, 0.0, -6.021], [-6.021, -4.257, -6.021], [0.0, 0.0, -6.021], [-2.007, -4.257, -6.021], [-6.021, -2.838, -4.014], [-8.028, -7.095, -4.014], [-2.007, -2.838, -4.014], [-4.014, -7.095, -4.014], [-6.021, -8.514, -4.014], [-4.014, -1.419, -4.014], [-10.034, -8.514, -4.014], [-8.028, -1.419, -4.014], [-4.014, 0.0, -2.007], [-6.021, -4.257, -2.007], [0.0, 0.0, -2.007], [-2.007, -4.257, -2.007], [-4.014, -5.676, -2.007], [-6.021, -9.934, -2.007], [-8.028, -5.676, -2.007], [-10.034, -9.934, -2.007], [-6.021, -8.514, 0.0], [-4.014, -1.419, 0.0], [-10.034, -8.514, 0.0], [-8.028, -1.419, 0.0], [-2.007, -2.838, 0.0], [-4.014, -7.095, 0.0], [-6.021, -2.838, 0.0], [-8.028, -7.095, 0.0], [-4.014, -5.676, 2.007], [-6.021, -9.934, 2.007], [-8.028, -5.676, 2.007], [-10.034, -9.934, 2.007], [0.0, 0.0, 2.007], [-2.007, -4.257, 2.007], [-4.014, 0.0, 2.007], [-6.021, -4.257, 2.007], [-2.007, -2.838, 4.014], [-4.014, -7.095, 4.014], [-6.021, -2.838, 4.014], [-8.028, -7.095, 4.014], [-10.034, -8.514, 4.014], [-8.028, -1.419, 4.014], [-6.021, -8.514, 4.014], [-4.014, -1.419, 4.014], [0.0, 0.0, 6.021], [-2.007, -4.257, 6.021], [-4.014, 0.0, 6.021], [-6.021, -4.257, 6.021], [-8.028, -5.676, 6.021], [-10.034, -9.934, 6.021], [-4.014, -5.676, 6.021], [-6.021, -9.934, 6.021], [-8.004, -7.115, 7.969], [-3.994, -7.166, 7.967], [-8.057, -1.45, 8.009], [-4.02, -1.372, 8.082], [-2.043, -2.811, 8.005], [-6.008, -2.798, 8.046], [-6.001, -8.548, 8.065], [-10.008, -8.546, 8.062], [-4.051, -5.64, 9.824], [-7.943, -5.586, 9.902], [-2.031, -4.264, 9.972], [-8.074, -0.1, 10.055], [-4.034, 0.104, 10.083], [-5.961, -4.181, 10.086], [-10.135, -9.996, 10.049], [-6.018, -9.898, 10.142], [-8.292, -7.387, 11.401], [-8.152, -1.722, 12.049], [-4.209, -6.824, 12.06], [-2.104, -3.281, 12.241], [-5.04, -10.646, 12.271], [-10.83, -9.742, 12.447], [-6.442, -8.455, 12.465], [-5.319, -4.253, 12.549], [-3.824, -0.457, 12.576], [-9.861, -6.289, 12.805], [-4.078, -2.503, 13.669], [-1.905, -1.16, 13.74], [-4.463, -8.592, 13.743], [-3.263, -4.785, 13.819], [-6.713, -2.851, 13.778], [-7.839, -6.767, 13.804], [-7.35, -0.519, 13.823], [-9.206, -10.513, 13.9], [-5.362, -6.258, 14.035], [-6.744, -10.175, 14.099], [-8.775, -4.415, 14.104], [-6.85, -4.914, 14.162], [-5.52, -1.204, 14.195], [-4.819, -10.648, 14.244], [-8.116, -8.776, 14.281], [-10.012, -8.252, 14.362], [-3.451, -6.858, 14.363], [-2.231, -3.071, 14.414], [-5.224, -4.187, 15.317], [-6.513, -8.093, 15.344], [-3.907, -0.642, 15.404], [-11.25, -10.019, 15.376], [-8.564, -2.347, 15.392], [-9.911, -6.138, 15.418], [-7.223, -3.785, 15.62], [-5.856, -0.059, 15.667], [-5.185, -9.506, 15.659], [-8.494, -7.574, 15.671], [-3.935, -5.696, 15.697], [-2.488, -1.935, 15.791], [-7.356, -5.798, 15.998], [-1.383, -0.133, 16.053], [-6.062, -2.022, 16.053], [-4.038, -7.736, 16.063], [-2.73, -3.954, 16.11], [-8.691, -9.625, 16.09], [-10.353, -10.306, 17.154], [-2.99, -0.836, 17.179], [-7.686, -2.728, 17.145], [-4.386, -4.621, 17.138], [-9.003, -6.504, 17.155], [-5.671, -8.424, 17.142], [-4.274, -9.797, 17.637], [-4.953, -0.337, 17.655], [-1.595, -2.234, 17.675], [-6.299, -4.122, 17.594], [-2.962, -6.005, 17.647], [-7.612, -7.894, 17.595], [-10.125, -8.292, 17.653], [-6.782, -10.184, 17.672], [-7.463, -0.727, 17.648], [-4.11, -2.612, 17.651], [-8.8, -4.519, 17.645], [-5.452, -6.406, 17.634], [-4.043, -7.796, 18.119], [-8.715, -9.68, 18.128], [-1.367, -0.224, 18.122], [-6.039, -2.119, 18.107], [-2.707, -4.006, 18.145], [-7.375, -5.892, 18.088], [-10.356, -10.337, 19.232], [-2.994, -0.88, 19.251], [-7.648, -2.781, 19.219], [-4.35, -4.645, 19.236], [-9.0, -6.566, 19.217], [-5.666, -8.447, 19.228], [-9.182, -8.576, 19.537], [-5.821, -10.461, 19.538], [-6.501, -0.997, 19.516], [-3.148, -2.887, 19.551], [-7.832, -4.789, 19.52], [-4.485, -6.667, 19.523], [-3.105, -8.053, 19.918], [-7.782, -9.947, 19.918], [-0.427, -0.495, 19.922], [-5.092, -2.346, 19.926], [-1.757, -4.266, 19.924], [-6.439, -6.16, 19.904], [-6.76, 0.122, 21.0], [-3.427, -1.76, 21.049], [-8.104, -3.651, 20.992], [-4.762, -5.55, 21.007], [-9.445, -7.442, 20.988], [-6.091, -9.334, 21.0], [-9.67, -9.462, 21.462], [-2.312, 0.008, 21.477], [-6.998, -1.886, 21.45], [-3.648, -3.764, 21.496], [-8.329, -5.675, 21.439], [-4.986, -7.563, 21.467], [-4.166, -9.88, 21.523], [-4.838, -0.403, 21.531], [-1.509, -2.306, 21.53], [-6.177, -4.185, 21.467], [-2.844, -6.096, 21.492], [-7.511, -7.971, 21.486], [-3.074, -8.11, 21.997], [-7.73, -9.965, 21.968], [-0.401, -0.551, 21.997], [-5.058, -2.381, 22.003], [-1.711, -4.324, 21.974], [-6.388, -6.181, 21.974]]}}, {"contact_face": "(001)", "contact_strains_percent": [4.4, -4.9], "area_angstrom2": 91.1, "formula": "Al52As52B72Ni111", "electron_barrier_eV": 0.84, "hole_barrier_eV": 1.16, "interface_energy_J_per_m2": 1.16, "k_mesh": [4, 4, 1], "largest_force_eV_per_angstrom": 0.068, "relaxation_settled": true, "thickest_mixed_layer_angstrom": 0.5, "contact_atoms": 183, "contact_atoms_over_3.6_angstrom_from_the_semiconductors": 131, "structure_from_the_learned_potential": {"lattice_angstrom": [[8.028, 5.676, 0.0], [-8.028, 5.676, 0.0], [-0.875, 4.567, 42.701]], "species": ["Ni", "Ni", "Ni", "Ni", "Ni", "Ni", "B", "B", "B", "B", "B", "B", "Ni", "Ni", "Ni", "Ni", "Ni", "Ni", "Ni", "B", "B", "B", "B", "B", "Ni", "B", "Ni", "Ni", "Ni", "Ni", "Ni", "Ni", "Ni", "Ni", "Ni", "Ni", "Al", "Al", "As", "Al", "Ni", "As", "As", "Al", "As", "As", "As", "As", "Al", "Al", "As", "Al", "Al", "Al", "Al", "Al", "Al", "As", "As", "As", "As", "Al", "As", "Al", "As", "Al", "As", "Al", "As", "Al", "As", "Al", "As", "Al", "As", "Al", "As", "Al", "As", "Al", "As", "Al", "As", "Al", "As", "Al", "As", "Al", "As", "Al", "As", "Al", "As", "Al", "As", "Al", "As", "Al", "As", "Al", "As", "Al", "As", "Al", "As", "Al", "As", "Al", "As", "Al", "As", "Al", "As", "Al", "As", "Al", "As", "As", "As", "As", "Al", "As", "Al", "Al", "Al", "Al", "Al", "As", "Al", "Al", "As", "As", "As", "As", "As", "Ni", "Al", "As", "Ni", "Al", "As", "Al", "Al", "Ni", "Ni", "Ni", "Ni", "Ni", "Ni", "Ni", "Ni", "Ni", "B", "B", "Ni", "B", "B", "B", "Ni", "Ni", "B", "Ni", "Ni", "Ni", "Ni", "Ni", "Ni", "B", "B", "B", "B", "B", "B", "Ni", "Ni", "Ni", "Ni", "Ni", "Ni", "B", "B", "B", "B", "B", "B", "Ni", "Ni", "Ni", "Ni", "Ni", "Ni", "Ni", "Ni", "Ni", "Ni", "Ni", "Ni", "B", "B", "B", "B", "B", "B", "Ni", "Ni", "Ni", "Ni", "Ni", "Ni", "B", "B", "B", "B", "B", "B", "Ni", "Ni", "Ni", "Ni", "Ni", "Ni", "B", "B", "B", "B", "B", "B", "Ni", "Ni", "Ni", "Ni", "Ni", "Ni", "Ni", "Ni", "Ni", "Ni", "Ni", "Ni", "B", "B", "B", "B", "B", "B", "Ni", "Ni", "Ni", "Ni", "Ni", "Ni", "B", "B", "B", "B", "B", "B", "Ni", "Ni", "Ni", "Ni", "Ni", "Ni", "B", "B", "B", "B", "B", "B", "Ni", "Ni", "Ni", "Ni", "Ni", "Ni", "Ni", "Ni", "Ni", "Ni", "Ni", "Ni", "B", "B", "B", "B", "B", "B"], "cartesian_positions_angstrom": [[-4.589, 4.809, -15.963], [-0.594, 3.857, -15.942], [7.422, 5.757, -15.95], [3.403, 2.917, -15.945], [3.416, 6.695, -15.916], [-0.587, 7.652, -15.908], [-6.402, 5.812, -15.688], [1.614, 3.924, -15.658], [5.6, 6.747, -15.655], [1.602, 7.704, -15.646], [-2.398, 8.684, -15.644], [-2.388, 4.882, -15.635], [0.972, 9.58, -15.378], [1.001, 1.999, -15.362], [4.951, 4.851, -15.355], [-2.97, 2.945, -15.337], [-3.014, 6.768, -15.334], [1.033, 5.801, -15.309], [2.934, 8.636, -14.328], [6.326, 5.827, -14.227], [-5.647, 4.863, -14.2], [-1.683, 7.751, -14.172], [2.359, 3.0, -14.168], [-1.64, 3.912, -14.145], [-5.129, 6.755, -14.115], [2.376, 6.816, -14.077], [-1.094, 1.997, -14.066], [-1.143, 5.83, -14.058], [-1.19, 9.609, -13.996], [-7.442, 5.709, -13.781], [0.476, 3.827, -13.759], [-3.524, 4.848, -13.782], [-3.584, 8.698, -13.735], [2.714, 4.908, -13.686], [4.468, 6.68, -13.656], [0.514, 7.756, -13.652], [-2.941, 6.791, -12.568], [1.152, 1.91, -12.538], [0.619, 5.671, -12.517], [-2.364, 2.58, -12.216], [6.549, 5.875, -12.263], [4.465, 4.727, -12.198], [0.239, 9.803, -12.145], [2.315, 8.218, -12.054], [-3.978, 4.239, -11.617], [-2.028, 7.156, -10.191], [-6.078, 7.152, -10.143], [6.09, 7.067, -10.012], [0.033, 11.276, -10.04], [0.04, 5.839, -10.034], [2.119, 7.105, -9.893], [4.081, 5.66, -9.915], [-4.028, 5.804, -9.797], [-2.014, 8.485, -8.069], [1.956, 2.825, -8.069], [-1.962, 2.859, -8.015], [2.028, 8.551, -7.959], [0.004, 4.3, -8.096], [-0.006, 9.897, -8.028], [4.003, 4.185, -8.001], [-3.995, 4.243, -7.952], [-4.014, 5.676, -6.021], [2.007, 7.095, -6.021], [0.0, 0.0, -6.021], [-2.007, 7.095, -6.021], [0.0, 5.676, -6.021], [-2.007, 1.419, -6.021], [4.014, 5.676, -6.021], [2.007, 1.419, -6.021], [-2.007, 8.514, -4.014], [-4.014, 4.257, -4.014], [2.007, 2.838, -4.014], [0.0, 9.934, -4.014], [2.007, 8.514, -4.014], [0.0, 4.257, -4.014], [-2.007, 2.838, -4.014], [4.014, 4.257, -4.014], [0.0, 0.0, -2.007], [-2.007, 7.095, -2.007], [4.014, 5.676, -2.007], [2.007, 1.419, -2.007], [-4.014, 5.676, -2.007], [2.007, 7.095, -2.007], [0.0, 5.676, -2.007], [-2.007, 1.419, -2.007], [2.007, 2.838, 0.0], [0.0, 9.934, 0.0], [-2.007, 2.838, 0.0], [4.014, 4.257, 0.0], [-2.007, 8.514, 0.0], [-4.014, 4.257, 0.0], [2.007, 8.514, 0.0], [0.0, 4.257, 0.0], [4.014, 5.676, 2.007], [2.007, 1.419, 2.007], [0.0, 5.676, 2.007], [-2.007, 1.419, 2.007], [0.0, 0.0, 2.007], [-2.007, 7.095, 2.007], [-4.014, 5.676, 2.007], [2.007, 7.095, 2.007], [-2.007, 2.838, 4.014], [4.014, 4.257, 4.014], [2.007, 8.514, 4.014], [0.0, 4.257, 4.014], [2.007, 2.838, 4.014], [0.0, 9.934, 4.014], [-2.007, 8.514, 4.014], [-4.014, 4.257, 4.014], [0.0, 5.676, 6.021], [-2.007, 1.419, 6.021], [-4.014, 5.676, 6.021], [2.007, 7.095, 6.021], [4.014, 5.676, 6.021], [2.007, 1.419, 6.021], [0.0, 0.0, 6.021], [-2.007, 7.095, 6.021], [-3.964, 4.184, 7.941], [-0.01, 4.214, 7.978], [-0.028, 9.952, 8.036], [1.989, 8.596, 7.926], [3.997, 4.297, 8.13], [-2.038, 8.528, 8.05], [-1.974, 2.772, 8.053], [2.021, 2.819, 8.084], [-0.095, 5.851, 9.767], [-3.968, 5.478, 9.964], [1.895, 7.234, 9.884], [0.04, 11.308, 10.07], [3.947, 5.876, 10.053], [-2.161, 7.165, 10.152], [-5.887, 6.995, 10.175], [6.109, 7.138, 10.153], [0.491, 4.388, 11.612], [-4.146, 3.899, 11.942], [-6.393, 5.324, 12.043], [1.717, 8.338, 12.084], [-0.576, 9.996, 12.217], [-2.388, 8.411, 12.218], [-1.111, 2.385, 12.381], [3.46, 5.227, 12.427], [-4.827, 7.263, 12.48], [-1.082, 6.288, 12.508], [1.34, 6.062, 13.374], [7.637, 6.133, 13.658], [-0.27, 8.12, 13.668], [3.581, 7.162, 13.688], [-0.426, 4.281, 13.72], [-4.439, 5.25, 13.746], [3.613, 3.401, 13.763], [-2.812, 3.324, 13.867], [5.269, 5.207, 13.959], [-6.289, 6.138, 13.993], [5.751, 7.083, 14.081], [1.215, 2.374, 14.098], [1.716, 4.246, 14.122], [-2.265, 8.946, 14.143], [-2.249, 5.182, 14.182], [-2.799, 7.059, 14.18], [1.256, 9.919, 14.23], [1.742, 7.879, 14.276], [-0.935, 2.376, 15.244], [-0.788, 6.196, 15.254], [3.027, 5.277, 15.283], [-4.941, 7.1, 15.3], [-0.925, 9.937, 15.315], [3.165, 8.98, 15.353], [6.508, 6.131, 15.563], [2.488, 3.312, 15.602], [-1.486, 4.268, 15.606], [-5.537, 5.182, 15.631], [-1.511, 8.026, 15.627], [2.529, 7.135, 15.758], [4.723, 7.139, 15.89], [-7.333, 6.204, 15.88], [0.694, 4.314, 15.896], [-3.312, 5.267, 15.915], [-3.315, 9.059, 15.918], [0.684, 8.136, 15.942], [3.358, 6.19, 17.083], [-0.685, 3.344, 17.037], [-4.68, 4.301, 17.094], [-0.68, 10.926, 17.056], [-0.673, 7.134, 17.062], [-4.692, 8.084, 17.056], [5.247, 5.28, 17.445], [1.223, 2.44, 17.41], [-2.791, 3.387, 17.428], [1.226, 10.022, 17.437], [1.233, 6.235, 17.42], [-2.789, 7.176, 17.434], [2.786, 4.304, 17.588], [-1.224, 1.47, 17.572], [2.796, 8.099, 17.674], [-1.223, 9.034, 17.625], [-1.221, 5.252, 17.562], [-5.238, 6.198, 17.607], [-3.334, 9.087, 17.969], [-7.35, 6.252, 17.948], [4.71, 7.185, 17.968], [0.679, 8.136, 17.988], [0.681, 4.354, 17.949], [-3.321, 5.3, 17.972], [3.364, 6.215, 19.15], [-0.666, 3.393, 19.117], [-4.672, 4.357, 19.16], [-0.661, 10.974, 19.132], [-0.665, 7.158, 19.138], [-4.676, 8.126, 19.134], [5.572, 6.306, 19.364], [1.55, 3.461, 19.331], [-2.454, 4.415, 19.352], [-6.479, 5.359, 19.346], [1.56, 7.248, 19.358], [-2.458, 8.192, 19.346], [4.966, 4.385, 19.757], [0.943, 1.553, 19.74], [-3.079, 2.503, 19.749], [0.939, 9.125, 19.754], [0.948, 5.332, 19.737], [-3.075, 6.284, 19.755], [2.287, 6.396, 20.861], [-1.725, 3.558, 20.852], [-5.747, 4.508, 20.87], [6.306, 5.448, 20.865], [-1.726, 7.345, 20.862], [2.286, 2.615, 20.853], [2.811, 4.49, 21.283], [-1.204, 1.65, 21.276], [2.807, 8.276, 21.284], [-1.201, 9.219, 21.294], [-1.203, 5.435, 21.27], [-5.221, 6.383, 21.287], [4.447, 6.361, 21.392], [0.429, 3.52, 21.365], [-3.583, 4.469, 21.401], [0.429, 11.093, 21.381], [0.43, 7.305, 21.379], [-3.584, 8.252, 21.384], [4.968, 4.45, 21.81], [0.949, 1.615, 21.8], [-3.058, 2.56, 21.805], [0.946, 9.182, 21.813], [0.95, 5.394, 21.798], [-3.064, 6.347, 21.811], [2.293, 6.46, 22.916], [-1.708, 3.618, 22.912], [-5.733, 4.569, 22.925], [6.312, 5.514, 22.924], [-1.716, 7.406, 22.918], [2.294, 2.677, 22.911], [1.681, 4.548, 23.313], [5.696, 7.383, 23.319], [1.677, 8.332, 23.32], [-2.331, 9.278, 23.323], [-2.34, 5.488, 23.31], [-6.344, 6.441, 23.32], [3.9, 4.629, 23.525], [-0.116, 1.774, 23.524], [3.901, 8.406, 23.524], [-0.115, 9.361, 23.539], [-0.119, 5.57, 23.515], [-4.134, 6.517, 23.533], [2.558, 7.446, 24.696], [-1.46, 4.608, 24.691], [-5.473, 5.552, 24.713], [6.572, 6.497, 24.714], [-1.455, 8.394, 24.704], [2.564, 3.661, 24.69], [4.476, 6.55, 25.056], [0.457, 3.709, 25.033], [-3.561, 4.652, 25.051], [0.455, 11.278, 25.074], [0.457, 7.494, 25.046], [-3.555, 8.442, 25.056], [2.021, 5.569, 25.238], [-1.991, 2.733, 25.237], [2.019, 9.358, 25.248], [6.036, 4.629, 25.256], [-2.0, 6.518, 25.231], [2.019, 1.788, 25.233], [3.933, 4.668, 25.594], [-0.103, 1.82, 25.586], [3.914, 8.439, 25.592], [-0.092, 9.394, 25.617], [-0.102, 5.603, 25.58], [-4.114, 6.549, 25.604]]}, "structure_relaxed_in_r2scan": {"lattice_angstrom": [[8.028, 5.676, 0.0], [-8.028, 5.676, 0.0], [-0.953, 4.514, 42.726]], "species": ["Ni", "Ni", "Ni", "Ni", "Ni", "Ni", "B", "B", "B", "B", "B", "B", "Ni", "Ni", "Ni", "Ni", "Ni", "Ni", "Ni", "B", "B", "B", "B", "B", "Ni", "B", "Ni", "Ni", "Ni", "Ni", "Ni", "Ni", "Ni", "Ni", "Ni", "Ni", "Al", "Al", "As", "Al", "Ni", "As", "As", "Al", "As", "As", "As", "As", "Al", "Al", "As", "Al", "Al", "Al", "Al", "Al", "Al", "As", "As", "As", "As", "Al", "As", "Al", "As", "Al", "As", "Al", "As", "Al", "As", "Al", "As", "Al", "As", "Al", "As", "Al", "As", "Al", "As", "Al", "As", "Al", "As", "Al", "As", "Al", "As", "Al", "As", "Al", "As", "Al", "As", "Al", "As", "Al", "As", "Al", "As", "Al", "As", "Al", "As", "Al", "As", "Al", "As", "Al", "As", "Al", "As", "Al", "As", "Al", "As", "As", "As", "As", "Al", "As", "Al", "Al", "Al", "Al", "Al", "As", "Al", "Al", "As", "As", "As", "As", "As", "Ni", "Al", "As", "Ni", "Al", "As", "Al", "Al", "Ni", "Ni", "Ni", "Ni", "Ni", "Ni", "Ni", "Ni", "Ni", "B", "B", "Ni", "B", "B", "B", "Ni", "Ni", "B", "Ni", "Ni", "Ni", "Ni", "Ni", "Ni", "B", "B", "B", "B", "B", "B", "Ni", "Ni", "Ni", "Ni", "Ni", "Ni", "B", "B", "B", "B", "B", "B", "Ni", "Ni", "Ni", "Ni", "Ni", "Ni", "Ni", "Ni", "Ni", "Ni", "Ni", "Ni", "B", "B", "B", "B", "B", "B", "Ni", "Ni", "Ni", "Ni", "Ni", "Ni", "B", "B", "B", "B", "B", "B", "Ni", "Ni", "Ni", "Ni", "Ni", "Ni", "B", "B", "B", "B", "B", "B", "Ni", "Ni", "Ni", "Ni", "Ni", "Ni", "Ni", "Ni", "Ni", "Ni", "Ni", "Ni", "B", "B", "B", "B", "B", "B", "Ni", "Ni", "Ni", "Ni", "Ni", "Ni", "B", "B", "B", "B", "B", "B", "Ni", "Ni", "Ni", "Ni", "Ni", "Ni", "B", "B", "B", "B", "B", "B", "Ni", "Ni", "Ni", "Ni", "Ni", "Ni", "Ni", "Ni", "Ni", "Ni", "Ni", "Ni", "B", "B", "B", "B", "B", "B"], "cartesian_positions_angstrom": [[-4.595, 4.845, -15.974], [-0.598, 3.896, -15.957], [7.42, 5.792, -15.959], [3.407, 2.941, -15.96], [3.416, 6.725, -15.937], [-0.594, 7.687, -15.929], [-6.414, 5.827, -15.672], [1.62, 3.935, -15.658], [5.6, 6.758, -15.638], [1.594, 7.714, -15.627], [-2.402, 8.696, -15.64], [-2.405, 4.887, -15.624], [0.967, 9.594, -15.373], [1.003, 2.02, -15.365], [4.938, 4.866, -15.34], [-2.968, 2.952, -15.334], [-3.018, 6.781, -15.326], [1.026, 5.81, -15.302], [2.921, 8.655, -14.335], [6.32, 5.838, -14.223], [-5.647, 4.876, -14.204], [-1.676, 7.753, -14.18], [2.367, 3.015, -14.183], [-1.636, 3.928, -14.156], [-5.143, 6.767, -14.105], [2.386, 6.81, -14.089], [-1.101, 2.019, -14.051], [-1.14, 5.836, -14.064], [-1.191, 9.609, -14.042], [-7.447, 5.716, -13.788], [0.477, 3.845, -13.784], [-3.516, 4.855, -13.792], [-3.583, 8.707, -13.743], [2.698, 4.902, -13.656], [4.439, 6.685, -13.658], [0.504, 7.741, -13.638], [-2.935, 6.797, -12.586], [1.134, 1.924, -12.554], [0.608, 5.652, -12.493], [-2.374, 2.549, -12.192], [6.56, 5.898, -12.272], [4.496, 4.745, -12.206], [0.249, 9.804, -12.165], [2.349, 8.172, -12.068], [-3.974, 4.222, -11.631], [-2.05, 7.152, -10.184], [-6.096, 7.137, -10.146], [6.083, 7.033, -9.986], [0.036, 11.24, -10.056], [0.032, 5.851, -10.035], [2.121, 7.098, -9.881], [4.068, 5.633, -9.918], [-4.048, 5.784, -9.805], [-2.019, 8.476, -8.078], [1.951, 2.815, -8.082], [-1.948, 2.851, -8.028], [2.032, 8.552, -7.965], [0.008, 4.304, -8.095], [-0.01, 9.89, -8.018], [3.998, 4.176, -7.981], [-3.987, 4.237, -7.944], [-4.014, 5.676, -6.021], [2.007, 7.095, -6.021], [0.0, 0.0, -6.021], [-2.007, 7.095, -6.021], [0.0, 5.676, -6.021], [-2.007, 1.419, -6.021], [4.014, 5.676, -6.021], [2.007, 1.419, -6.021], [-2.007, 8.514, -4.014], [-4.014, 4.257, -4.014], [2.007, 2.838, -4.014], [0.0, 9.934, -4.014], [2.007, 8.514, -4.014], [0.0, 4.257, -4.014], [-2.007, 2.838, -4.014], [4.014, 4.257, -4.014], [0.0, 0.0, -2.007], [-2.007, 7.095, -2.007], [4.014, 5.676, -2.007], [2.007, 1.419, -2.007], [-4.014, 5.676, -2.007], [2.007, 7.095, -2.007], [0.0, 5.676, -2.007], [-2.007, 1.419, -2.007], [2.007, 2.838, 0.0], [0.0, 9.934, 0.0], [-2.007, 2.838, 0.0], [4.014, 4.257, 0.0], [-2.007, 8.514, 0.0], [-4.014, 4.257, 0.0], [2.007, 8.514, 0.0], [0.0, 4.257, 0.0], [4.014, 5.676, 2.007], [2.007, 1.419, 2.007], [0.0, 5.676, 2.007], [-2.007, 1.419, 2.007], [0.0, 0.0, 2.007], [-2.007, 7.095, 2.007], [-4.014, 5.676, 2.007], [2.007, 7.095, 2.007], [-2.007, 2.838, 4.014], [4.014, 4.257, 4.014], [2.007, 8.514, 4.014], [0.0, 4.257, 4.014], [2.007, 2.838, 4.014], [0.0, 9.934, 4.014], [-2.007, 8.514, 4.014], [-4.014, 4.257, 4.014], [0.0, 5.676, 6.021], [-2.007, 1.419, 6.021], [-4.014, 5.676, 6.021], [2.007, 7.095, 6.021], [4.014, 5.676, 6.021], [2.007, 1.419, 6.021], [0.0, 0.0, 6.021], [-2.007, 7.095, 6.021], [-3.963, 4.176, 7.924], [0.004, 4.208, 7.969], [-0.031, 9.947, 8.022], [1.989, 8.594, 7.932], [4.005, 4.308, 8.116], [-2.042, 8.523, 8.056], [-1.965, 2.777, 8.056], [2.038, 2.811, 8.107], [-0.083, 5.844, 9.764], [-3.956, 5.461, 9.956], [1.908, 7.224, 9.879], [0.051, 11.294, 10.07], [3.975, 5.883, 10.056], [-2.149, 7.141, 10.123], [-5.865, 6.978, 10.157], [6.141, 7.155, 10.152], [0.564, 4.405, 11.619], [-4.178, 3.898, 11.935], [-6.388, 5.312, 12.055], [1.683, 8.349, 12.072], [-0.598, 10.026, 12.213], [-2.355, 8.371, 12.184], [-1.088, 2.396, 12.4], [3.461, 5.23, 12.413], [-4.844, 7.28, 12.482], [-1.058, 6.29, 12.512], [1.371, 6.083, 13.37], [7.645, 6.151, 13.66], [-0.257, 8.144, 13.653], [3.606, 7.173, 13.68], [-0.405, 4.3, 13.706], [-4.404, 5.266, 13.741], [3.648, 3.418, 13.747], [-2.801, 3.345, 13.885], [5.279, 5.237, 13.98], [-6.286, 6.154, 13.989], [5.756, 7.108, 14.079], [1.239, 2.396, 14.084], [1.748, 4.264, 14.119], [-2.231, 8.967, 14.096], [-2.244, 5.203, 14.161], [-2.776, 7.08, 14.183], [1.298, 9.922, 14.218], [1.757, 7.899, 14.257], [-0.917, 2.398, 15.227], [-0.76, 6.214, 15.242], [3.064, 5.289, 15.269], [-4.926, 7.121, 15.285], [-0.903, 9.959, 15.299], [3.183, 8.988, 15.354], [6.548, 6.157, 15.546], [2.529, 3.337, 15.578], [-1.46, 4.292, 15.584], [-5.504, 5.203, 15.597], [-1.485, 8.049, 15.592], [2.55, 7.144, 15.728], [4.747, 7.151, 15.892], [-7.305, 6.224, 15.879], [0.723, 4.308, 15.893], [-3.284, 5.271, 15.911], [-3.275, 9.06, 15.907], [0.708, 8.141, 15.928], [3.346, 6.198, 17.066], [-0.693, 3.346, 17.022], [-4.691, 4.304, 17.085], [-0.692, 10.928, 17.042], [-0.687, 7.142, 17.044], [-4.696, 8.093, 17.039], [5.22, 5.278, 17.467], [1.203, 2.443, 17.446], [-2.815, 3.395, 17.459], [1.195, 10.023, 17.461], [1.209, 6.241, 17.423], [-2.814, 7.182, 17.457], [2.777, 4.31, 17.561], [-1.226, 1.47, 17.546], [2.79, 8.099, 17.653], [-1.226, 9.034, 17.592], [-1.218, 5.257, 17.527], [-5.244, 6.198, 17.573], [-3.357, 9.086, 17.959], [-7.367, 6.25, 17.939], [4.69, 7.186, 17.953], [0.656, 8.135, 17.975], [0.661, 4.359, 17.934], [-3.335, 5.304, 17.959], [3.325, 6.205, 19.14], [-0.703, 3.386, 19.107], [-4.708, 4.358, 19.152], [-0.7, 10.966, 19.124], [-0.706, 7.157, 19.129], [-4.716, 8.119, 19.126], [5.524, 6.285, 19.35], [1.504, 3.446, 19.331], [-2.498, 4.4, 19.35], [-6.524, 5.341, 19.342], [1.52, 7.232, 19.343], [-2.505, 8.176, 19.341], [4.95, 4.372, 19.762], [0.93, 1.538, 19.745], [-3.088, 2.487, 19.752], [0.93, 9.11, 19.757], [0.937, 5.321, 19.734], [-3.089, 6.272, 19.758], [2.294, 6.397, 20.864], [-1.717, 3.555, 20.856], [-5.738, 4.507, 20.875], [6.312, 5.448, 20.867], [-1.72, 7.347, 20.866], [2.294, 2.614, 20.859], [2.795, 4.496, 21.311], [-1.218, 1.655, 21.305], [2.793, 8.282, 21.317], [-1.216, 9.226, 21.323], [-1.221, 5.44, 21.293], [-5.237, 6.39, 21.32], [4.447, 6.351, 21.365], [0.431, 3.512, 21.339], [-3.58, 4.46, 21.378], [0.43, 11.083, 21.355], [0.431, 7.294, 21.355], [-3.584, 8.243, 21.36], [4.945, 4.448, 21.807], [0.926, 1.613, 21.797], [-3.081, 2.556, 21.803], [0.926, 9.181, 21.809], [0.929, 5.393, 21.791], [-3.085, 6.344, 21.808], [2.29, 6.468, 22.914], [-1.704, 3.625, 22.907], [-5.731, 4.576, 22.923], [6.309, 5.522, 22.921], [-1.721, 7.414, 22.917], [2.287, 2.686, 22.912], [1.71, 4.558, 23.316], [5.729, 7.396, 23.325], [1.708, 8.344, 23.324], [-2.298, 9.289, 23.323], [-2.308, 5.496, 23.313], [-6.307, 6.45, 23.325], [3.926, 4.625, 23.543], [-0.087, 1.768, 23.54], [3.928, 8.399, 23.544], [-0.089, 9.355, 23.554], [-0.093, 5.562, 23.528], [-4.106, 6.514, 23.549], [2.553, 7.434, 24.71], [-1.466, 4.595, 24.706], [-5.474, 5.538, 24.727], [6.572, 6.486, 24.726], [-1.464, 8.382, 24.716], [2.558, 3.65, 24.705], [4.45, 6.536, 25.103], [0.438, 3.692, 25.079], [-3.585, 4.635, 25.101], [0.433, 11.261, 25.122], [0.427, 7.481, 25.088], [-3.585, 8.43, 25.108], [2.014, 5.556, 25.208], [-1.986, 2.718, 25.205], [2.018, 9.338, 25.22], [6.028, 4.614, 25.219], [-2.004, 6.504, 25.202], [2.024, 1.769, 25.212], [3.902, 4.655, 25.621], [-0.12, 1.796, 25.615], [3.897, 8.424, 25.623], [-0.114, 9.38, 25.642], [-0.129, 5.583, 25.604], [-4.13, 6.523, 25.629]]}}], "notes_on_the_results": {"notes": ["the search could add or remove atoms at the chemical potentials given, as if from a reservoir, and the interface energy includes what that gained; had the two crystals been their only source, with pure elements left over, the same cells would give 1.50 J/m², or less if those elements reacted in turn"]}, "run_times": ["structure search with the learned potential PET-MAD, 6 runs (254 to 287 atoms): 1,218 to 1,942 s each on 16 vCPUs (AMD EPYC).", "r²SCAN relaxation in our DFT code, 4 runs (254 to 287 atoms): 315 to 700 s each on 60 vCPUs (Intel Xeon).", "r²SCAN single point in our DFT code (286 atoms): 940 s on 60 vCPUs (AMD EPYC).", "r²SCAN single point in our DFT code, 3 runs (254 to 287 atoms): 195 to 677 s each on 60 vCPUs (AMD EPYC, Intel Xeon)."]}